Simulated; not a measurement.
{"material": "Y in Ni at 550 K", "family": "solutes at the grain boundaries of a chip's metals", "design": {"metal": "Ni", "solute": "Y", "kelvin": 550}, "subject": "A solute's segregation to high-angle grain boundaries of a metal", "method": "The DFT code: r²SCAN with PAW at 420 eV and Gaussian smearing of 0.2 eV, extrapolated to none, with spin where the host is Ni, and a starting spin on solutes that may keep one. One solute lies in a cube of 108 atoms, or at one of three high-angle boundaries in a periodic bicrystal of 88 to 100. The learned potential PET-OMat (or PET-MAD, for O and F in Ni) picks up to four sites at each, and DFT relaxes them. The boundaries' widths, the harmonic vibrations and the thermal expansion come from such a potential. White and Coghlan's isotherm combines the sites. Each energy is corrected, from DFT's stress, for the strain that the cell would release if the grain could swell or the boundary widen. The boundary's stiffness is the potential's.", "check_against_measurements": {"summary": "Fourteen pairs, eleven in Cu or Ni and one each in Al, Pt and Nb, were compared with tracer diffusion, Auger spectra, microanalysis and boundary energies (among them Divinski and co-workers' on Ag, Bi, Ge and Ni in Cu), whose methods can differ by 0.3 eV, and by 0.9 for Fe in Cu. The change between two solutes, which was tested only in Cu and Ni, was 0.28 eV off, against 0.46 for predicting no change (in Cu alone, 0.27 against 0.34), with 17 of 18 large changes in the right direction, and our values were on average 0.2 eV too strong, and up to 0.5, or 0.7 for Co in Nb, a metal that isn't offered because one of our boundaries in it is unsound. The measured values were about 0.6 of ours, so the error grows with the strength, and none stronger than −1.1 eV was checked outside Fe. In Fe, which isn't offered, ten pairs did worse than predicting no change (0.55 against 0.35). Six more pairs, whose measurements are probably only bounds, came out 0.2 to 0.7 eV stronger than those, and nothing checks a solute in Ag, the deepest site or the added volume. The clean boundaries' energies, which the reports print, failed a check against hot metals (0.92 J/m² in Cu, against 0.63).", "properties": {"free energy of segregation to the boundaries": {"bar": "missed, with an error in a change of 0.28 eV on the fourteen pairs that we picked after seeing the measurements and before calculating, which is just at the bar and beats the 0.46 of predicting no change, and of 0.47 eV, with 12 of 18 large changes in the right direction, under the rules as first written, where predicting no change gives 0.39", "least_change_taken_as_resolved": "0.55 eV"}}, "failed": {"a clean boundary's energy": "an error in a change of 0.60 in the logarithm, against a bar of 0.30 and 0.50 for predicting no change"}}, "limits": "Three ordered boundaries stand for a polycrystal's. The sites fill independently, so solutes neither attract nor repel one another, beyond their own images 7 to 10 Å away. Whether the solute would dissolve or precipitate isn't tested. A site is set aside if the boundary rebuilds around it and stays so without the solute. In the small cell one grain can slide about 1 Å towards a solute. Such sites are kept, and their number is rough. A solute with no preference comes out near −0.05 eV, since the sites that are counted can make several monolayers. A solute with spin starts from one state in each cell, and no lower one is sought. In test cells of non-magnetic metals, of which only Cu's had a grain boundary, other starts lowered none by more than 0.13 eV, except Co in Au (0.7 eV).", "values": [{"property": "volume that one dissolved atom adds", "value": 13.609, "unit": "Å³"}, {"property": "free energy of segregation to the boundaries", "value": -1.671, "unit": "eV"}, {"property": "segregation energy at the deepest site that was calculated", "value": -1.848, "unit": "eV"}], "free_energy_of_segregation_eV_by_kelvin": {"400": -1.71, "500": -1.683, "600": -1.66, "700": -1.638, "800": -1.619, "900": -1.601}, "report": "Ni is fcc here, with a = 3.478 Å and a bulk modulus of 220 GPa, and is ferromagnetic, with 0.80 µB an atom.\nIn the grain, Y (in place of one Ni, 12 neighbours at 2.59 Å and the next at 3.47) changes the volume by +13.61 Å³, or +129% of one Ni atom's. The learned potential PET-OMat relaxed that cell, and r²SCAN relaxed it further.\nThe energy to move one Y from the grain to each site, without vibrations, so that a negative one attracts it. The learned potential PET-OMat picked and first relaxed these sites, and r²SCAN in the DFT code relaxed them further wherever its forces asked for that. A site's number names a place in that clean boundary, and is the same for every solute in this metal. Its count can take in other sites that are nearly alike.\n  Σ5(210) tilt, clean 1.42 J/m² at 0 K:\n    -1.85 eV, counted as 7.4 sites/nm² (in place of one Ni, 0.0 Å from site 3, 12 neighbours at 2.68–2.73 Å and the next at 3.39)\n    -1.84 eV, counted as 7.4 sites/nm² (in place of one Ni, with the grains slid, 15 neighbours at 2.56–3.05 Å and the next at 3.45)\n    -1.80 eV, counted as 7.4 sites/nm² (in place of one Ni, 0.5 Å from site 2, 15 neighbours at 2.56–3.09 Å and the next at 3.42)\n    Sites set aside, since the metal stayed rebuilt in the potential once the solute was gone: 1.\n  Σ9(221) tilt, clean 1.30 J/m² at 0 K:\n    -1.62 eV, counted as 11.0 sites/nm² (in place of one Ni, 0.5 Å from site 2, with like sites only 2.46 Å apart, 13 neighbours at 2.43–3.00 Å and the next at 3.22)\n    Sites set aside, since the metal stayed rebuilt in the potential once the solute was gone: 1.\n  Σ5(100) twist, clean 1.24 J/m² at 0 K:\n    -1.52 eV, counted as 6.6 sites/nm² (in place of one Ni, with the grains slid, 12 neighbours at 2.65–2.69 Å and the next at 3.35)\n    -1.46 eV, counted as 6.6 sites/nm² (in place of one Ni, 0.2 Å from site 4, 12 neighbours at 2.66–2.69 Å and the next at 3.37)\nTo the three boundaries together, at 550 K and a quarter of a monolayer, the free energy of segregation is -1.67 eV. It would be -1.75 without the vibrations and thermal expansion, which are the learned potential's, on the structures that it relaxed.", "cells": [{"cell": "clean grain", "dft_version": "0.2.0", "k_mesh": [6, 6, 6], "energy_eV": -631290.782181443, "stress_GPa": [[-0.0694, 0.0, 0.0], [0.0, -0.0694, -0.0], [0.0, -0.0, -0.0694]], "total_site_moment_bohr_magnetons": 86.29, "start_made_by": "the ideal lattice", "start_angstrom": {"symbols": ["Ni", "Ni", "Ni", "Ni", "Ni", "Ni", "Ni", "Ni", "Ni", "Ni", "Ni", "Ni", "Ni", "Ni", "Ni", "Ni", "Ni", "Ni", "Ni", "Ni", "Ni", "Ni", "Ni", "Ni", "Ni", "Ni", "Ni", "Ni", "Ni", "Ni", "Ni", "Ni", "Ni", "Ni", "Ni", "Ni", "Ni", "Ni", "Ni", "Ni", "Ni", "Ni", "Ni", "Ni", "Ni", "Ni", "Ni", "Ni", "Ni", "Ni", "Ni", "Ni", "Ni", "Ni", "Ni", "Ni", "Ni", "Ni", "Ni", "Ni", "Ni", "Ni", "Ni", "Ni", "Ni", "Ni", "Ni", "Ni", "Ni", "Ni", "Ni", "Ni", "Ni", "Ni", "Ni", "Ni", "Ni", "Ni", "Ni", "Ni", "Ni", "Ni", "Ni", "Ni", "Ni", "Ni", "Ni", "Ni", "Ni", "Ni", "Ni", "Ni", "Ni", "Ni", "Ni", "Ni", "Ni", "Ni", "Ni", "Ni", "Ni", "Ni", "Ni", "Ni", "Ni", "Ni", "Ni", "Ni"], "cell": [[10.4352, 0.0, 0.0], [0.0, 10.4352, 0.0], [0.0, 0.0, 10.4352]], "positions": [[0.0, 0.0, 0.0], [0.0, 1.7392, 1.7392], [1.7392, 0.0, 1.7392], [1.7392, 1.7392, 0.0], [0.0, 0.0, 3.4784], [0.0, 1.7392, 5.2176], [1.7392, 0.0, 5.2176], [1.7392, 1.7392, 3.4784], [0.0, 0.0, 6.9568], [0.0, 1.7392, 8.696], [1.7392, 0.0, 8.696], [1.7392, 1.7392, 6.9568], [0.0, 3.4784, 0.0], [0.0, 5.2176, 1.7392], [1.7392, 3.4784, 1.7392], [1.7392, 5.2176, 0.0], [0.0, 3.4784, 3.4784], [0.0, 5.2176, 5.2176], [1.7392, 3.4784, 5.2176], [1.7392, 5.2176, 3.4784], [0.0, 3.4784, 6.9568], [0.0, 5.2176, 8.696], [1.7392, 3.4784, 8.696], [1.7392, 5.2176, 6.9568], [0.0, 6.9568, 0.0], [0.0, 8.696, 1.7392], [1.7392, 6.9568, 1.7392], [1.7392, 8.696, 0.0], [0.0, 6.9568, 3.4784], [0.0, 8.696, 5.2176], [1.7392, 6.9568, 5.2176], [1.7392, 8.696, 3.4784], [0.0, 6.9568, 6.9568], [0.0, 8.696, 8.696], [1.7392, 6.9568, 8.696], [1.7392, 8.696, 6.9568], [3.4784, 0.0, 0.0], [3.4784, 1.7392, 1.7392], [5.2176, 0.0, 1.7392], [5.2176, 1.7392, 0.0], [3.4784, 0.0, 3.4784], [3.4784, 1.7392, 5.2176], [5.2176, 0.0, 5.2176], [5.2176, 1.7392, 3.4784], [3.4784, 0.0, 6.9568], [3.4784, 1.7392, 8.696], [5.2176, 0.0, 8.696], [5.2176, 1.7392, 6.9568], [3.4784, 3.4784, 0.0], [3.4784, 5.2176, 1.7392], [5.2176, 3.4784, 1.7392], [5.2176, 5.2176, 0.0], [3.4784, 3.4784, 3.4784], [3.4784, 5.2176, 5.2176], [5.2176, 3.4784, 5.2176], [5.2176, 5.2176, 3.4784], [3.4784, 3.4784, 6.9568], [3.4784, 5.2176, 8.696], [5.2176, 3.4784, 8.696], [5.2176, 5.2176, 6.9568], [3.4784, 6.9568, 0.0], [3.4784, 8.696, 1.7392], [5.2176, 6.9568, 1.7392], [5.2176, 8.696, 0.0], [3.4784, 6.9568, 3.4784], [3.4784, 8.696, 5.2176], [5.2176, 6.9568, 5.2176], [5.2176, 8.696, 3.4784], [3.4784, 6.9568, 6.9568], [3.4784, 8.696, 8.696], [5.2176, 6.9568, 8.696], [5.2176, 8.696, 6.9568], [6.9568, 0.0, 0.0], [6.9568, 1.7392, 1.7392], [8.696, 0.0, 1.7392], [8.696, 1.7392, 0.0], [6.9568, 0.0, 3.4784], [6.9568, 1.7392, 5.2176], [8.696, 0.0, 5.2176], [8.696, 1.7392, 3.4784], [6.9568, 0.0, 6.9568], [6.9568, 1.7392, 8.696], [8.696, 0.0, 8.696], [8.696, 1.7392, 6.9568], [6.9568, 3.4784, 0.0], [6.9568, 5.2176, 1.7392], [8.696, 3.4784, 1.7392], [8.696, 5.2176, 0.0], [6.9568, 3.4784, 3.4784], [6.9568, 5.2176, 5.2176], [8.696, 3.4784, 5.2176], [8.696, 5.2176, 3.4784], [6.9568, 3.4784, 6.9568], [6.9568, 5.2176, 8.696], [8.696, 3.4784, 8.696], [8.696, 5.2176, 6.9568], [6.9568, 6.9568, 0.0], [6.9568, 8.696, 1.7392], [8.696, 6.9568, 1.7392], [8.696, 8.696, 0.0], [6.9568, 6.9568, 3.4784], [6.9568, 8.696, 5.2176], [8.696, 6.9568, 5.2176], [8.696, 8.696, 3.4784], [6.9568, 6.9568, 6.9568], [6.9568, 8.696, 8.696], [8.696, 6.9568, 8.696], [8.696, 8.696, 6.9568]]}, "relaxed_by_dft_angstrom": {"symbols": ["Ni", "Ni", "Ni", "Ni", "Ni", "Ni", "Ni", "Ni", "Ni", "Ni", "Ni", "Ni", "Ni", "Ni", "Ni", "Ni", "Ni", "Ni", "Ni", "Ni", "Ni", "Ni", "Ni", "Ni", "Ni", "Ni", "Ni", "Ni", "Ni", "Ni", "Ni", "Ni", "Ni", "Ni", "Ni", "Ni", "Ni", "Ni", "Ni", "Ni", "Ni", "Ni", "Ni", "Ni", "Ni", "Ni", "Ni", "Ni", "Ni", "Ni", "Ni", "Ni", "Ni", "Ni", "Ni", "Ni", "Ni", "Ni", "Ni", "Ni", "Ni", "Ni", "Ni", "Ni", "Ni", "Ni", "Ni", "Ni", "Ni", "Ni", "Ni", "Ni", "Ni", "Ni", "Ni", "Ni", "Ni", "Ni", "Ni", "Ni", "Ni", "Ni", "Ni", "Ni", "Ni", "Ni", "Ni", "Ni", "Ni", "Ni", "Ni", "Ni", "Ni", "Ni", "Ni", "Ni", "Ni", "Ni", "Ni", "Ni", "Ni", "Ni", "Ni", "Ni", "Ni", "Ni", "Ni", "Ni"], "cell": [[10.4352, 0.0, 0.0], [0.0, 10.4352, 0.0], [0.0, 0.0, 10.4352]], "positions": [[-0.0, -0.0, -0.0], [-0.0, 1.7392, 1.7392], [1.7392, -0.0, 1.7392], [1.7392, 1.7392, -0.0], [-0.0, -0.0, 3.4784], [-0.0, 1.7392, 5.2176], [1.7392, -0.0, 5.2176], [1.7392, 1.7392, 3.4784], [-0.0, -0.0, 6.9568], [-0.0, 1.7392, 8.696], [1.7392, -0.0, 8.696], [1.7392, 1.7392, 6.9568], [-0.0, 3.4784, -0.0], [-0.0, 5.2176, 1.7392], [1.7392, 3.4784, 1.7392], [1.7392, 5.2176, -0.0], [-0.0, 3.4784, 3.4784], [-0.0, 5.2176, 5.2176], [1.7392, 3.4784, 5.2176], [1.7392, 5.2176, 3.4784], [-0.0, 3.4784, 6.9568], [-0.0, 5.2176, 8.696], [1.7392, 3.4784, 8.696], [1.7392, 5.2176, 6.9568], [-0.0, 6.9568, -0.0], [-0.0, 8.696, 1.7392], [1.7392, 6.9568, 1.7392], [1.7392, 8.696, -0.0], [-0.0, 6.9568, 3.4784], [-0.0, 8.696, 5.2176], [1.7392, 6.9568, 5.2176], [1.7392, 8.696, 3.4784], [-0.0, 6.9568, 6.9568], [-0.0, 8.696, 8.696], [1.7392, 6.9568, 8.696], [1.7392, 8.696, 6.9568], [3.4784, -0.0, -0.0], [3.4784, 1.7392, 1.7392], [5.2176, -0.0, 1.7392], [5.2176, 1.7392, -0.0], [3.4784, -0.0, 3.4784], [3.4784, 1.7392, 5.2176], [5.2176, -0.0, 5.2176], [5.2176, 1.7392, 3.4784], [3.4784, -0.0, 6.9568], [3.4784, 1.7392, 8.696], [5.2176, -0.0, 8.696], [5.2176, 1.7392, 6.9568], [3.4784, 3.4784, -0.0], [3.4784, 5.2176, 1.7392], [5.2176, 3.4784, 1.7392], [5.2176, 5.2176, -0.0], [3.4784, 3.4784, 3.4784], [3.4784, 5.2176, 5.2176], [5.2176, 3.4784, 5.2176], [5.2176, 5.2176, 3.4784], [3.4784, 3.4784, 6.9568], [3.4784, 5.2176, 8.696], [5.2176, 3.4784, 8.696], [5.2176, 5.2176, 6.9568], [3.4784, 6.9568, -0.0], [3.4784, 8.696, 1.7392], [5.2176, 6.9568, 1.7392], [5.2176, 8.696, -0.0], [3.4784, 6.9568, 3.4784], [3.4784, 8.696, 5.2176], [5.2176, 6.9568, 5.2176], [5.2176, 8.696, 3.4784], [3.4784, 6.9568, 6.9568], [3.4784, 8.696, 8.696], [5.2176, 6.9568, 8.696], [5.2176, 8.696, 6.9568], [6.9568, -0.0, -0.0], [6.9568, 1.7392, 1.7392], [8.696, -0.0, 1.7392], [8.696, 1.7392, -0.0], [6.9568, -0.0, 3.4784], [6.9568, 1.7392, 5.2176], [8.696, -0.0, 5.2176], [8.696, 1.7392, 3.4784], [6.9568, -0.0, 6.9568], [6.9568, 1.7392, 8.696], [8.696, -0.0, 8.696], [8.696, 1.7392, 6.9568], [6.9568, 3.4784, -0.0], [6.9568, 5.2176, 1.7392], [8.696, 3.4784, 1.7392], [8.696, 5.2176, -0.0], [6.9568, 3.4784, 3.4784], [6.9568, 5.2176, 5.2176], [8.696, 3.4784, 5.2176], [8.696, 5.2176, 3.4784], [6.9568, 3.4784, 6.9568], [6.9568, 5.2176, 8.696], [8.696, 3.4784, 8.696], [8.696, 5.2176, 6.9568], [6.9568, 6.9568, -0.0], [6.9568, 8.696, 1.7392], [8.696, 6.9568, 1.7392], [8.696, 8.696, -0.0], [6.9568, 6.9568, 3.4784], [6.9568, 8.696, 5.2176], [8.696, 6.9568, 5.2176], [8.696, 8.696, 3.4784], [6.9568, 6.9568, 6.9568], [6.9568, 8.696, 8.696], [8.696, 6.9568, 8.696], [8.696, 8.696, 6.9568]]}}, {"cell": "grain with one Y", "site": "in place of one Ni, 12 neighbours at 2.59 Å and the next at 3.47", "energy_from_the_grain_eV": 0.0, "dft_version": "0.2.0", "k_mesh": [6, 6, 6], "energy_eV": -629304.2241435101, "stress_GPa": [[-2.7066, 0.0, -0.0], [0.0, -2.7066, -0.0], [-0.0, -0.0, -2.7066]], "total_site_moment_bohr_magnetons": 83.31, "start_made_by": "relaxation in the learned potential PET-OMat", "start_angstrom": {"symbols": ["Y", "Ni", "Ni", "Ni", "Ni", "Ni", "Ni", "Ni", "Ni", "Ni", "Ni", "Ni", "Ni", "Ni", "Ni", "Ni", "Ni", "Ni", "Ni", "Ni", "Ni", "Ni", "Ni", "Ni", "Ni", "Ni", "Ni", "Ni", "Ni", "Ni", "Ni", "Ni", "Ni", "Ni", "Ni", "Ni", "Ni", "Ni", "Ni", "Ni", "Ni", "Ni", "Ni", "Ni", "Ni", "Ni", "Ni", "Ni", "Ni", "Ni", "Ni", "Ni", "Ni", "Ni", "Ni", "Ni", "Ni", "Ni", "Ni", "Ni", "Ni", "Ni", "Ni", "Ni", "Ni", "Ni", "Ni", "Ni", "Ni", "Ni", "Ni", "Ni", "Ni", "Ni", "Ni", "Ni", "Ni", "Ni", "Ni", "Ni", "Ni", "Ni", "Ni", "Ni", "Ni", "Ni", "Ni", "Ni", "Ni", "Ni", "Ni", "Ni", "Ni", "Ni", "Ni", "Ni", "Ni", "Ni", "Ni", "Ni", "Ni", "Ni", "Ni", "Ni", "Ni", "Ni", "Ni", "Ni"], "cell": [[10.4352, 0.0, 0.0], [0.0, 10.4352, 0.0], [0.0, 0.0, 10.4352]], "positions": [[0.001142, 0.002503, 0.005775], [0.001142, 1.828401, 1.831673], [1.827039, 0.002503, 1.831673], [1.827039, 1.828401, 0.005775], [0.001142, 0.002503, 3.467498], [0.001142, 1.74195, 5.223375], [1.740588, 0.002503, 5.223375], [1.752782, 1.754144, 3.503159], [0.001142, 0.002503, 6.979252], [0.001142, 1.828401, 8.615077], [1.827039, 0.002503, 8.615077], [1.752782, 1.754144, 6.943591], [0.001142, 3.464227, 0.005775], [0.001142, 5.220103, 1.745222], [1.752782, 3.499888, 1.757415], [1.740588, 5.220103, 0.005775], [0.001142, 3.518684, 3.521956], [0.001142, 5.220103, 5.223375], [1.751168, 3.486563, 5.223375], [1.751168, 5.220103, 3.489835], [0.001142, 3.518684, 6.924795], [0.001142, 5.220103, 8.701528], [1.752782, 3.499888, 8.689335], [1.751168, 5.220103, 6.956915], [0.001142, 6.97598, 0.005775], [0.001142, 8.611805, 1.831673], [1.752782, 6.940319, 1.757415], [1.827039, 8.611805, 0.005775], [0.001142, 6.921523, 3.521956], [0.001142, 8.698257, 5.223375], [1.751168, 6.953643, 5.223375], [1.752782, 8.686063, 3.503159], [0.001142, 6.921523, 6.924795], [0.001142, 8.611805, 8.615077], [1.752782, 6.940319, 8.689335], [1.752782, 8.686063, 6.943591], [3.462865, 0.002503, 0.005775], [3.498526, 1.754144, 1.757415], [5.218742, 0.002503, 1.745222], [5.218742, 1.74195, 0.005775], [3.517322, 0.002503, 3.521956], [3.485201, 1.752529, 5.223375], [5.218742, 0.002503, 5.223375], [5.218742, 1.752529, 3.489835], [3.517322, 0.002503, 6.924795], [3.498526, 1.754144, 8.689335], [5.218742, 0.002503, 8.701528], [5.218742, 1.752529, 6.956915], [3.517322, 3.518684, 0.005775], [3.485201, 5.220103, 1.755801], [5.218742, 3.486563, 1.755801], [5.218742, 5.220103, 0.005775], [3.484654, 3.486016, 3.489288], [3.485153, 5.220103, 5.223375], [5.218742, 3.486514, 5.223375], [5.218742, 5.220103, 3.489786], [3.484654, 3.486016, 6.957462], [3.485201, 5.220103, 8.690949], [5.218742, 3.486563, 8.690949], [5.218742, 5.220103, 6.956964], [3.517322, 6.921523, 0.005775], [3.498526, 8.686063, 1.757415], [5.218742, 6.953643, 1.755801], [5.218742, 8.698257, 0.005775], [3.484654, 6.95419, 3.489288], [3.485201, 8.687677, 5.223375], [5.218742, 6.953692, 5.223375], [5.218742, 8.687677, 3.489835], [3.484654, 6.95419, 6.957462], [3.498526, 8.686063, 8.689335], [5.218742, 6.953643, 8.690949], [5.218742, 8.687677, 6.956915], [6.974618, 0.002503, 0.005775], [6.938957, 1.754144, 1.757415], [8.610444, 0.002503, 1.831673], [8.610444, 1.828401, 0.005775], [6.920161, 0.002503, 3.521956], [6.952282, 1.752529, 5.223375], [8.696895, 0.002503, 5.223375], [8.684701, 1.754144, 3.503159], [6.920161, 0.002503, 6.924795], [6.938957, 1.754144, 8.689335], [8.610444, 0.002503, 8.615077], [8.684701, 1.754144, 6.943591], [6.920161, 3.518684, 0.005775], [6.952282, 5.220103, 1.755801], [8.684701, 3.499888, 1.757415], [8.696895, 5.220103, 0.005775], [6.952829, 3.486016, 3.489288], [6.95233, 5.220103, 5.223375], [8.686315, 3.486563, 5.223375], [8.686315, 5.220103, 3.489835], [6.952829, 3.486016, 6.957462], [6.952282, 5.220103, 8.690949], [8.684701, 3.499888, 8.689335], [8.686315, 5.220103, 6.956915], [6.920161, 6.921523, 0.005775], [6.938957, 8.686063, 1.757415], [8.684701, 6.940319, 1.757415], [8.610444, 8.611805, 0.005775], [6.952829, 6.95419, 3.489288], [6.952282, 8.687677, 5.223375], [8.686315, 6.953643, 5.223375], [8.684701, 8.686063, 3.503159], [6.952829, 6.95419, 6.957462], [6.938957, 8.686063, 8.689335], [8.684701, 6.940319, 8.689335], [8.684701, 8.686063, 6.943591]]}, "relaxed_by_dft_angstrom": {"symbols": ["Y", "Ni", "Ni", "Ni", "Ni", "Ni", "Ni", "Ni", "Ni", "Ni", "Ni", "Ni", "Ni", "Ni", "Ni", "Ni", "Ni", "Ni", "Ni", "Ni", "Ni", "Ni", "Ni", "Ni", "Ni", "Ni", "Ni", "Ni", "Ni", "Ni", "Ni", "Ni", "Ni", "Ni", "Ni", "Ni", "Ni", "Ni", "Ni", "Ni", "Ni", "Ni", "Ni", "Ni", "Ni", "Ni", "Ni", "Ni", "Ni", "Ni", "Ni", "Ni", "Ni", "Ni", "Ni", "Ni", "Ni", "Ni", "Ni", "Ni", "Ni", "Ni", "Ni", "Ni", "Ni", "Ni", "Ni", "Ni", "Ni", "Ni", "Ni", "Ni", "Ni", "Ni", "Ni", "Ni", "Ni", "Ni", "Ni", "Ni", "Ni", "Ni", "Ni", "Ni", "Ni", "Ni", "Ni", "Ni", "Ni", "Ni", "Ni", "Ni", "Ni", "Ni", "Ni", "Ni", "Ni", "Ni", "Ni", "Ni", "Ni", "Ni", "Ni", "Ni", "Ni", "Ni", "Ni", "Ni"], "cell": [[10.4352, 0.0, 0.0], [0.0, 10.4352, 0.0], [0.0, 0.0, 10.4352]], "positions": [[0.001142, 0.002503, 0.005775], [0.001142, 1.831822, 1.835094], [1.830461, 0.002503, 1.835094], [1.830461, 1.831822, 0.005775], [0.001142, 0.002503, 3.471402], [0.001142, 1.742183, 5.223375], [1.740822, 0.002503, 5.223375], [1.751526, 1.752887, 3.502524], [0.001142, 0.002503, 6.975348], [0.001142, 1.831822, 8.611656], [1.830461, 0.002503, 8.611656], [1.751526, 1.752887, 6.944226], [0.001142, 3.468131, 0.005775], [0.001142, 5.220103, 1.745455], [1.751526, 3.499252, 1.756159], [1.740822, 5.220103, 0.005775], [0.001142, 3.519561, 3.522833], [0.001142, 5.220103, 5.223375], [1.750401, 3.485739, 5.223375], [1.750401, 5.220103, 3.489011], [0.001142, 3.519561, 6.923917], [0.001142, 5.220103, 8.701295], [1.751526, 3.499252, 8.690591], [1.750401, 5.220103, 6.957739], [0.001142, 6.972076, 0.005775], [0.001142, 8.608384, 1.835094], [1.751526, 6.940954, 1.756159], [1.830461, 8.608384, 0.005775], [0.001142, 6.920645, 3.522833], [0.001142, 8.698023, 5.223375], [1.750401, 6.954468, 5.223375], [1.751526, 8.687319, 3.502524], [0.001142, 6.920645, 6.923917], [0.001142, 8.608384, 8.611656], [1.751526, 6.940954, 8.690591], [1.751526, 8.687319, 6.944226], [3.466769, 0.002503, 0.005775], [3.497891, 1.752887, 1.756159], [5.218742, 0.002503, 1.745455], [5.218742, 1.742183, 0.005775], [3.5182, 0.002503, 3.522833], [3.484377, 1.751762, 5.223375], [5.218742, 0.002503, 5.223375], [5.218742, 1.751762, 3.489011], [3.5182, 0.002503, 6.923917], [3.497891, 1.752887, 8.690591], [5.218742, 0.002503, 8.701295], [5.218742, 1.751762, 6.957739], [3.5182, 3.519561, 0.005775], [3.484377, 5.220103, 1.755034], [5.218742, 3.485739, 1.755034], [5.218742, 5.220103, 0.005775], [3.484506, 3.485867, 3.489139], [3.48473, 5.220103, 5.223375], [5.218742, 3.486092, 5.223375], [5.218742, 5.220103, 3.489364], [3.484506, 3.485867, 6.957611], [3.484377, 5.220103, 8.691716], [5.218742, 3.485739, 8.691716], [5.218742, 5.220103, 6.957386], [3.5182, 6.920645, 0.005775], [3.497891, 8.687319, 1.756159], [5.218742, 6.954468, 1.755034], [5.218742, 8.698023, 0.005775], [3.484506, 6.954339, 3.489139], [3.484377, 8.688444, 5.223375], [5.218742, 6.954115, 5.223375], [5.218742, 8.688444, 3.489011], [3.484506, 6.954339, 6.957611], [3.497891, 8.687319, 8.690591], [5.218742, 6.954468, 8.691716], [5.218742, 8.688444, 6.957739], [6.970714, 0.002503, 0.005775], [6.939593, 1.752887, 1.756159], [8.607022, 0.002503, 1.835094], [8.607022, 1.831822, 0.005775], [6.919284, 0.002503, 3.522833], [6.953106, 1.751762, 5.223375], [8.696662, 0.002503, 5.223375], [8.685957, 1.752887, 3.502524], [6.919284, 0.002503, 6.923917], [6.939593, 1.752887, 8.690591], [8.607022, 0.002503, 8.611656], [8.685957, 1.752887, 6.944226], [6.919284, 3.519561, 0.005775], [6.953106, 5.220103, 1.755034], [8.685957, 3.499252, 1.756159], [8.696662, 5.220103, 0.005775], [6.952978, 3.485867, 3.489139], [6.952753, 5.220103, 5.223375], [8.687083, 3.485739, 5.223375], [8.687083, 5.220103, 3.489011], [6.952978, 3.485867, 6.957611], [6.953106, 5.220103, 8.691716], [8.685957, 3.499252, 8.690591], [8.687083, 5.220103, 6.957739], [6.919284, 6.920645, 0.005775], [6.939593, 8.687319, 1.756159], [8.685957, 6.940954, 1.756159], [8.607022, 8.608384, 0.005775], [6.952978, 6.954339, 3.489139], [6.953106, 8.688444, 5.223375], [8.687083, 6.954468, 5.223375], [8.685957, 8.687319, 3.502524], [6.952978, 6.954339, 6.957611], [6.939593, 8.687319, 8.690591], [8.685957, 6.940954, 8.690591], [8.685957, 8.687319, 6.944226]]}}, {"cell": "clean Σ5(210) tilt boundary", "dft_version": "0.2.0", "k_mesh": [5, 4, 2], "energy_eV": -514375.4687607335, "stress_GPa": [[2.1371, 0.0001, -0.1348], [0.0001, 3.2277, -0.0637], [-0.1348, -0.0637, -0.5934]], "total_site_moment_bohr_magnetons": 72.12, "start_made_by": "relaxation in the learned potential PET-OMat", "start_angstrom": {"symbols": ["Ni", "Ni", "Ni", "Ni", "Ni", "Ni", "Ni", "Ni", "Ni", "Ni", "Ni", "Ni", "Ni", "Ni", "Ni", "Ni", "Ni", "Ni", "Ni", "Ni", "Ni", "Ni", "Ni", "Ni", "Ni", "Ni", "Ni", "Ni", "Ni", "Ni", "Ni", "Ni", "Ni", "Ni", "Ni", "Ni", "Ni", "Ni", "Ni", "Ni", "Ni", "Ni", "Ni", "Ni", "Ni", "Ni", "Ni", "Ni", "Ni", "Ni", "Ni", "Ni", "Ni", "Ni", "Ni", "Ni", "Ni", "Ni", "Ni", "Ni", "Ni", "Ni", "Ni", "Ni", "Ni", "Ni", "Ni", "Ni", "Ni", "Ni", "Ni", "Ni", "Ni", "Ni", "Ni", "Ni", "Ni", "Ni", "Ni", "Ni", "Ni", "Ni", "Ni", "Ni", "Ni", "Ni", "Ni", "Ni"], "cell": [[6.9568, 0.0, 0.0], [0.0, 7.777939, -0.0], [-0.028987, 1.490772, 17.769768]], "positions": [[1.725689, 1.976491, 14.00694], [3.465594, 3.524766, 14.529342], [1.725414, 5.067471, 15.390601], [1.724205, 2.766764, 16.230009], [3.46329, 4.294978, 16.908952], [6.940482, 1.99427, 17.748361], [1.750888, 2.046204, 0.839851], [3.490792, 3.594479, 1.362253], [3.485547, 1.214253, 2.464736], [1.741833, 2.018969, 4.109696], [1.741341, 7.460923, 3.548519], [6.948535, 8.245686, 12.904457], [1.735941, 1.999016, 11.820674], [3.474649, 3.552001, 11.259497], [3.475516, 1.204352, 10.425096], [1.737266, 2.798121, 9.601908], [1.737673, 8.230225, 8.861344], [3.477462, 2.002513, 8.084547], [1.73902, 3.568457, 7.284646], [1.739609, 1.229714, 6.507849], [3.479215, 2.772849, 5.767285], [3.480165, 0.477648, 4.944097], [3.464889, 5.86546, 14.00694], [5.204794, 7.413736, 14.529342], [3.464614, 8.956441, 15.390601], [3.463405, 6.655733, 16.230009], [5.20249, 8.183947, 16.908952], [1.722882, 5.88324, 17.748361], [3.490088, 5.935173, 0.839851], [5.229992, 7.483448, 1.362253], [5.224747, 5.103223, 2.464736], [3.481033, 5.907939, 4.109696], [3.480541, 3.571954, 3.548519], [1.730935, 4.356716, 12.904457], [3.475141, 5.887986, 11.820674], [5.213849, 7.44097, 11.259497], [5.214716, 5.093322, 10.425096], [3.476466, 6.68709, 9.601908], [3.476873, 4.341256, 8.861344], [5.216662, 5.891482, 8.084547], [3.47822, 7.457426, 7.284646], [3.478809, 5.118683, 6.507849], [5.218415, 6.661819, 5.767285], [5.219365, 4.366617, 4.944097], [5.204089, 1.976491, 14.00694], [6.943994, 3.524766, 14.529342], [5.203814, 5.067471, 15.390601], [5.202605, 2.766764, 16.230009], [6.94169, 4.294978, 16.908952], [3.462082, 1.99427, 17.748361], [5.229288, 2.046204, 0.839851], [6.969192, 3.594479, 1.362253], [6.963947, 1.214253, 2.464736], [5.220233, 2.018969, 4.109696], [5.219741, 7.460923, 3.548519], [3.470135, 8.245686, 12.904457], [5.214341, 1.999016, 11.820674], [6.953049, 3.552001, 11.259497], [6.953916, 1.204352, 10.425096], [5.215666, 2.798121, 9.601908], [5.216073, 8.230225, 8.861344], [6.955862, 2.002513, 8.084547], [5.21742, 3.568457, 7.284646], [5.218009, 1.229714, 6.507849], [6.957615, 2.772849, 5.767285], [6.958565, 0.477648, 4.944097], [6.943289, 5.86546, 14.00694], [1.726394, 7.413736, 14.529342], [6.943014, 8.956441, 15.390601], [6.941805, 6.655733, 16.230009], [1.72409, 8.183947, 16.908952], [5.201282, 5.88324, 17.748361], [6.968488, 5.935173, 0.839851], [1.751592, 7.483448, 1.362253], [1.746347, 5.103223, 2.464736], [6.959433, 5.907939, 4.109696], [6.958941, 3.571954, 3.548519], [5.209335, 4.356716, 12.904457], [6.953541, 5.887986, 11.820674], [1.735449, 7.44097, 11.259497], [1.736316, 5.093322, 10.425096], [6.954866, 6.68709, 9.601908], [6.955273, 4.341256, 8.861344], [1.738262, 5.891482, 8.084547], [6.95662, 7.457426, 7.284646], [6.957209, 5.118683, 6.507849], [1.740015, 6.661819, 5.767285], [1.740965, 4.366617, 4.944097]]}, "relaxed_by_dft_angstrom": {"symbols": ["Ni", "Ni", "Ni", "Ni", "Ni", "Ni", "Ni", "Ni", "Ni", "Ni", "Ni", "Ni", "Ni", "Ni", "Ni", "Ni", "Ni", "Ni", "Ni", "Ni", "Ni", "Ni", "Ni", "Ni", "Ni", "Ni", "Ni", "Ni", "Ni", "Ni", "Ni", "Ni", "Ni", "Ni", "Ni", "Ni", "Ni", "Ni", "Ni", "Ni", "Ni", "Ni", "Ni", "Ni", "Ni", "Ni", "Ni", "Ni", "Ni", "Ni", "Ni", "Ni", "Ni", "Ni", "Ni", "Ni", "Ni", "Ni", "Ni", "Ni", "Ni", "Ni", "Ni", "Ni", "Ni", "Ni", "Ni", "Ni", "Ni", "Ni", "Ni", "Ni", "Ni", "Ni", "Ni", "Ni", "Ni", "Ni", "Ni", "Ni", "Ni", "Ni", "Ni", "Ni", "Ni", "Ni", "Ni", "Ni"], "cell": [[6.9568, 0.0, 0.0], [0.0, 7.777939, 0.0], [-0.028987, 1.490772, 17.769768]], "positions": [[1.725985, 1.972552, 14.000252], [3.465675, 3.532944, 14.53777], [1.725301, 5.07047, 15.395501], [1.724402, 2.764962, 16.223142], [3.463093, 4.296779, 16.915819], [6.940594, 1.991271, 17.74346], [1.750807, 2.038026, 0.831423], [3.490496, 3.598417, 1.368941], [3.485881, 1.221099, 2.466996], [1.742325, 2.009432, 4.12137], [1.741879, 7.462393, 3.549347], [6.948201, 8.238841, 12.902197], [1.735403, 1.997546, 11.819846], [3.474157, 3.561537, 11.247823], [3.475233, 1.210341, 10.416541], [1.736974, 2.797215, 9.600503], [1.737571, 8.229402, 8.856808], [3.477402, 2.004237, 8.085435], [1.739079, 3.566733, 7.283758], [1.739711, 1.230537, 6.512385], [3.479508, 2.773755, 5.76869], [3.480449, 0.471659, 4.952652], [3.465185, 5.861522, 14.000252], [5.204875, 7.421913, 14.53777], [3.464501, 8.95944, 15.395501], [3.463602, 6.653932, 16.223142], [5.202293, 8.185749, 16.915819], [1.722994, 5.880241, 17.74346], [3.490007, 5.926995, 0.831423], [5.229696, 7.487387, 1.368941], [5.225081, 5.110068, 2.466996], [3.481525, 5.898402, 4.12137], [3.481079, 3.573424, 3.549347], [1.730601, 4.349871, 12.902197], [3.474603, 5.886515, 11.819846], [5.213357, 7.450507, 11.247823], [5.214433, 5.09931, 10.416541], [3.476174, 6.686184, 9.600503], [3.476771, 4.340433, 8.856808], [5.216602, 5.893207, 8.085435], [3.478279, 7.455702, 7.283758], [3.478911, 5.119506, 6.512385], [5.218708, 6.662724, 5.76869], [5.219649, 4.360629, 4.952652], [5.204385, 1.972552, 14.000252], [6.944075, 3.532944, 14.53777], [5.203701, 5.07047, 15.395501], [5.202802, 2.764962, 16.223142], [6.941493, 4.296779, 16.915819], [3.462194, 1.991271, 17.74346], [5.229207, 2.038026, 0.831423], [6.968896, 3.598417, 1.368941], [6.964281, 1.221099, 2.466996], [5.220725, 2.009432, 4.12137], [5.220279, 7.462393, 3.549347], [3.469801, 8.238841, 12.902197], [5.213803, 1.997546, 11.819846], [6.952557, 3.561537, 11.247823], [6.953633, 1.210341, 10.416541], [5.215374, 2.797215, 9.600503], [5.215971, 8.229402, 8.856808], [6.955802, 2.004237, 8.085435], [5.217479, 3.566733, 7.283758], [5.218111, 1.230537, 6.512385], [6.957908, 2.773755, 5.76869], [6.958849, 0.471659, 4.952652], [6.943585, 5.861522, 14.000252], [1.726475, 7.421913, 14.53777], [6.942901, 8.95944, 15.395501], [6.942002, 6.653932, 16.223142], [1.723893, 8.185749, 16.915819], [5.201394, 5.880241, 17.74346], [6.968407, 5.926995, 0.831423], [1.751296, 7.487387, 1.368941], [1.746681, 5.110068, 2.466996], [6.959925, 5.898402, 4.12137], [6.959479, 3.573424, 3.549347], [5.209001, 4.349871, 12.902197], [6.953003, 5.886515, 11.819846], [1.734957, 7.450507, 11.247823], [1.736033, 5.09931, 10.416541], [6.954574, 6.686184, 9.600503], [6.955171, 4.340433, 8.856808], [1.738202, 5.893207, 8.085435], [6.956679, 7.455702, 7.283758], [6.957311, 5.119506, 6.512385], [1.740308, 6.662724, 5.76869], [1.741249, 4.360629, 4.952652]]}}, {"cell": "Σ5(210) tilt boundary with one Y", "site": "in place of one Ni, 0.0 Å from site 3, 12 neighbours at 2.68–2.73 Å and the next at 3.39", "energy_from_the_grain_eV": -1.848, "dft_version": "0.2.0", "k_mesh": [5, 4, 2], "energy_eV": -512390.7414409235, "stress_GPa": [[-0.3572, -0.0001, -0.1386], [-0.0001, 0.8255, -0.0597], [-0.1386, -0.0597, -4.0675]], "total_site_moment_bohr_magnetons": 68.8, "start_made_by": "relaxation in the learned potential PET-OMat", "start_angstrom": {"symbols": ["Ni", "Ni", "Ni", "Ni", "Ni", "Ni", "Ni", "Ni", "Ni", "Ni", "Ni", "Ni", "Ni", "Ni", "Ni", "Ni", "Ni", "Ni", "Ni", "Ni", "Ni", "Ni", "Ni", "Ni", "Ni", "Ni", "Ni", "Ni", "Ni", "Ni", "Ni", "Ni", "Ni", "Ni", "Ni", "Ni", "Ni", "Ni", "Ni", "Ni", "Ni", "Ni", "Ni", "Ni", "Ni", "Ni", "Ni", "Ni", "Ni", "Ni", "Ni", "Ni", "Ni", "Ni", "Ni", "Y", "Ni", "Ni", "Ni", "Ni", "Ni", "Ni", "Ni", "Ni", "Ni", "Ni", "Ni", "Ni", "Ni", "Ni", "Ni", "Ni", "Ni", "Ni", "Ni", "Ni", "Ni", "Ni", "Ni", "Ni", "Ni", "Ni", "Ni", "Ni", "Ni", "Ni", "Ni", "Ni"], "cell": [[6.9568, 0.0, 0.0], [0.0, 7.777939, 0.0], [-0.028987, 1.490772, 17.769768]], "positions": [[1.593661, 2.01401, 14.050117], [3.466213, 3.453094, 14.533532], [1.72562, 5.059696, 15.431665], [1.724503, 2.773564, 16.283731], [3.463893, 4.30357, 16.934424], [6.941408, 2.010979, 17.807248], [1.746269, 2.062512, 0.883942], [3.49075, 3.609142, 1.382943], [3.485852, 1.234705, 2.496154], [1.74123, 2.024434, 4.107514], [1.741998, 7.470207, 3.573786], [6.947811, 8.191367, 12.912994], [1.590274, 2.028607, 11.789882], [3.473438, 3.464292, 11.270955], [3.475724, 1.240772, 10.313408], [1.737762, 2.78835, 9.559297], [1.741435, 8.228268, 8.785654], [3.477263, 2.015924, 8.020055], [1.740794, 3.568529, 7.256007], [1.738847, 1.236278, 6.476183], [3.479049, 2.782671, 5.743775], [3.479953, 0.481141, 4.949773], [3.465512, 5.774649, 14.040117], [5.26433, 7.41125, 14.713573], [3.464604, 9.009402, 15.515599], [3.464367, 6.667754, 16.237659], [5.195762, 8.197525, 17.000729], [1.736632, 5.888909, 17.775388], [3.490616, 5.944387, 0.872782], [5.228659, 7.512711, 1.413988], [5.219546, 5.118438, 2.484455], [3.48095, 5.908932, 4.122678], [3.480216, 3.590681, 3.551745], [1.714458, 4.329713, 12.908938], [3.473817, 5.781088, 11.789881], [5.273, 7.430414, 11.090273], [5.21001, 5.074645, 10.39079], [3.475841, 6.683993, 9.596197], [3.476413, 4.327612, 8.8454], [5.203206, 5.882052, 8.064343], [3.477957, 7.452449, 7.26184], [3.478485, 5.118288, 6.499165], [5.216842, 6.661436, 5.766011], [5.220959, 4.37114, 4.943666], [5.338586, 2.014692, 14.050561], [6.944863, 3.613403, 14.624408], [5.20445, 5.059354, 15.431975], [5.204328, 2.773578, 16.283888], [6.942324, 4.297815, 16.972313], [3.462898, 2.033306, 17.826318], [5.234488, 2.062717, 0.884086], [6.969327, 3.632191, 1.386504], [6.96452, 1.231503, 2.49292], [5.221178, 2.024439, 4.107214], [5.218007, 7.470199, 3.573751], [3.46915, 8.257579, 12.908558], [5.356259, 2.02892, 11.790187], [6.95236, 3.631073, 11.165927], [6.952898, 1.197208, 10.30984], [5.213833, 2.788598, 9.559381], [5.21168, 8.228088, 8.785821], [6.955538, 2.006168, 8.036732], [5.215146, 3.568427, 7.255879], [5.218363, 1.236415, 6.476043], [6.957748, 2.781905, 5.749634], [6.958368, 0.480634, 4.946847], [6.943398, 5.88568, 14.015854], [1.666875, 7.411435, 14.712857], [6.94335, 8.962072, 15.517345], [6.94305, 6.62962, 16.316942], [1.731747, 8.197569, 17.000884], [5.189297, 5.888773, 17.77519], [6.968558, 5.95039, 0.888353], [1.753155, 7.512445, 1.41409], [1.752279, 5.119161, 2.48432], [6.959408, 5.909301, 4.114063], [6.958564, 3.585886, 3.551427], [5.224879, 4.329726, 12.909301], [6.952811, 5.897301, 11.81385], [1.675204, 7.429977, 11.088703], [1.740169, 5.074394, 10.390444], [6.953938, 6.63939, 9.522664], [6.955045, 4.3272, 8.808665], [1.750822, 5.882376, 8.064321], [6.956258, 7.454578, 7.251317], [6.956903, 5.122578, 6.494634], [1.741208, 6.661487, 5.766007], [1.739061, 4.371226, 4.943591]]}, "relaxed_by_dft_angstrom": {"symbols": ["Ni", "Ni", "Ni", "Ni", "Ni", "Ni", "Ni", "Ni", "Ni", "Ni", "Ni", "Ni", "Ni", "Ni", "Ni", "Ni", "Ni", "Ni", "Ni", "Ni", "Ni", "Ni", "Ni", "Ni", "Ni", "Ni", "Ni", "Ni", "Ni", "Ni", "Ni", "Ni", "Ni", "Ni", "Ni", "Ni", "Ni", "Ni", "Ni", "Ni", "Ni", "Ni", "Ni", "Ni", "Ni", "Ni", "Ni", "Ni", "Ni", "Ni", "Ni", "Ni", "Ni", "Ni", "Ni", "Y", "Ni", "Ni", "Ni", "Ni", "Ni", "Ni", "Ni", "Ni", "Ni", "Ni", "Ni", "Ni", "Ni", "Ni", "Ni", "Ni", "Ni", "Ni", "Ni", "Ni", "Ni", "Ni", "Ni", "Ni", "Ni", "Ni", "Ni", "Ni", "Ni", "Ni", "Ni", "Ni"], "cell": [[6.9568, 0.0, 0.0], [0.0, 7.777939, 0.0], [-0.028987, 1.490772, 17.769768]], "positions": [[1.590973, 2.020374, 14.052739], [3.465911, 3.449233, 14.54232], [1.727237, 5.066079, 15.435612], [1.725411, 2.777905, 16.284814], [3.46338, 4.304821, 16.937057], [6.940713, 2.012218, 17.804103], [1.747263, 2.060255, 0.886623], [3.490776, 3.606642, 1.386078], [3.485792, 1.231169, 2.495166], [1.741527, 2.025871, 4.106957], [1.742342, 7.471685, 3.571525], [6.948207, 8.201149, 12.912247], [1.592861, 2.033825, 11.788161], [3.473963, 3.461022, 11.260187], [3.475569, 1.238833, 10.312958], [1.73966, 2.79133, 9.559239], [1.740677, 8.229226, 8.788326], [3.477396, 2.015535, 8.017691], [1.740358, 3.568904, 7.254427], [1.738312, 1.23665, 6.47707], [3.479374, 2.782524, 5.742711], [3.480167, 0.482799, 4.947485], [3.465467, 5.771471, 14.043704], [5.267086, 7.400916, 14.719048], [3.464167, 9.00913, 15.516889], [3.463835, 6.670402, 16.242676], [5.19722, 8.19867, 16.997615], [1.736193, 5.889697, 17.780712], [3.490144, 5.943978, 0.875704], [5.230203, 7.508974, 1.412248], [5.218934, 5.11552, 2.485235], [3.481317, 5.910488, 4.119192], [3.480911, 3.591162, 3.554269], [1.710795, 4.325873, 12.909269], [3.474224, 5.775485, 11.787995], [5.273779, 7.418816, 11.084617], [5.209114, 5.077978, 10.388378], [3.47595, 6.68452, 9.593029], [3.476492, 4.328823, 8.840568], [5.203092, 5.882964, 8.060834], [3.477958, 7.453913, 7.261116], [3.478614, 5.119961, 6.49465], [5.216884, 6.66322, 5.762997], [5.221669, 4.373416, 4.942004], [5.341037, 2.021328, 14.05285], [6.944518, 3.610466, 14.630785], [5.202211, 5.065587, 15.435527], [5.202008, 2.777728, 16.284863], [6.941674, 4.303499, 16.972165], [3.462143, 2.030677, 17.828346], [5.232864, 2.060272, 0.886346], [6.96899, 3.625677, 1.390183], [6.964283, 1.231466, 2.490104], [5.221368, 2.025854, 4.107027], [5.219089, 7.471675, 3.571561], [3.469854, 8.257698, 12.910765], [5.354663, 2.032909, 11.788286], [6.952211, 3.624527, 11.161458], [6.953413, 1.193562, 10.32007], [5.212364, 2.791442, 9.559343], [5.212667, 8.229047, 8.788437], [6.955612, 2.006297, 8.041639], [5.215791, 3.568904, 7.254418], [5.219157, 1.236553, 6.477123], [6.957687, 2.782183, 5.751641], [6.958586, 0.483402, 4.944225], [6.943633, 5.88312, 14.017614], [1.663779, 7.40119, 14.717991], [6.943155, 8.960731, 15.51107], [6.942279, 6.633368, 16.322294], [1.729137, 8.198489, 16.997512], [5.188568, 5.88981, 17.780637], [6.9684, 5.94736, 0.890472], [1.751116, 7.508816, 1.412201], [1.75274, 5.115556, 2.485109], [6.959772, 5.91194, 4.110134], [6.959244, 3.58642, 3.554478], [5.228922, 4.325862, 12.90902], [6.95305, 5.894601, 11.813613], [1.675182, 7.418546, 11.08341], [1.740881, 5.077514, 10.388298], [6.954189, 6.642561, 9.519441], [6.95495, 4.332595, 8.808744], [1.75118, 5.882992, 8.060868], [6.9565, 7.455081, 7.2495], [6.957111, 5.123032, 6.491145], [1.74154, 6.663242, 5.762949], [1.738783, 4.373347, 4.941957]]}}, {"cell": "Σ5(210) tilt boundary with one Y", "site": "in place of one Ni, with the grains slid, 15 neighbours at 2.56–3.05 Å and the next at 3.45", "energy_from_the_grain_eV": -1.844, "dft_version": "0.2.0", "k_mesh": [5, 4, 2], "energy_eV": -512390.82633648394, "stress_GPa": [[-0.498, 0.0029, -0.1432], [0.0029, -0.0132, 0.6636], [-0.1432, 0.6636, -2.5327]], "total_site_moment_bohr_magnetons": 68.94, "start_made_by": "relaxation in the learned potential PET-OMat", "start_angstrom": {"symbols": ["Ni", "Ni", "Ni", "Ni", "Ni", "Ni", "Ni", "Ni", "Ni", "Ni", "Ni", "Ni", "Ni", "Ni", "Ni", "Ni", "Ni", "Ni", "Ni", "Ni", "Ni", "Ni", "Ni", "Ni", "Ni", "Ni", "Ni", "Ni", "Ni", "Ni", "Ni", "Ni", "Ni", "Ni", "Ni", "Ni", "Ni", "Ni", "Ni", "Ni", "Ni", "Ni", "Ni", "Ni", "Ni", "Ni", "Ni", "Ni", "Y", "Ni", "Ni", "Ni", "Ni", "Ni", "Ni", "Ni", "Ni", "Ni", "Ni", "Ni", "Ni", "Ni", "Ni", "Ni", "Ni", "Ni", "Ni", "Ni", "Ni", "Ni", "Ni", "Ni", "Ni", "Ni", "Ni", "Ni", "Ni", "Ni", "Ni", "Ni", "Ni", "Ni", "Ni", "Ni", "Ni", "Ni", "Ni", "Ni"], "cell": [[6.9568, 0.0, 0.0], [0.0, 7.777939, 0.0], [-0.028987, 1.490772, 17.769768]], "positions": [[1.741858, 1.992448, 14.299411], [3.470383, 3.510239, 13.600521], [1.877179, 4.422912, 15.188808], [1.937311, 1.522049, 16.470546], [3.459372, 3.296514, 16.930871], [6.939592, 0.825064, 17.838287], [1.768237, 0.972039, 0.892489], [3.488689, 2.519605, 1.585448], [3.488434, 0.244273, 2.502058], [1.74123, 1.766482, 3.275141], [1.727088, 7.221849, 3.834142], [6.949488, 8.946938, 12.874544], [1.729695, 2.736033, 12.026458], [3.47204, 4.299026, 11.242887], [3.472649, 1.946439, 10.507657], [1.734663, 3.50137, 9.705726], [1.7347, 8.940214, 8.928436], [3.474565, 2.698402, 8.200956], [1.738551, 4.285749, 7.376117], [1.73502, 1.936625, 6.532029], [3.476355, 3.484802, 5.996536], [3.480924, 1.03488, 4.923368], [3.470346, 5.891246, 14.182085], [5.243907, 7.413247, 13.669646], [3.466765, 7.989306, 15.26582], [3.462669, 5.646975, 16.441839], [5.159154, 7.114682, 17.054177], [1.733313, 4.816496, 17.843069], [3.489625, 4.868914, 0.953398], [5.260685, 6.401926, 1.645526], [5.229174, 4.110926, 2.451374], [3.486987, 5.663912, 3.318427], [3.488157, 3.315556, 3.816559], [1.72999, 5.05335, 12.794315], [3.471591, 6.646191, 11.991645], [5.217677, 8.18992, 11.271266], [5.213113, 5.845206, 10.479043], [3.473586, 7.399333, 9.700546], [3.474311, 5.052307, 8.916802], [5.213075, 6.590178, 8.192025], [3.475754, 8.179769, 7.377702], [3.476628, 5.82399, 6.523093], [5.212882, 7.385073, 6.003532], [5.215777, 4.90772, 4.924091], [5.200013, 1.9918, 14.298407], [6.94917, 3.528173, 13.626381], [5.055869, 4.422798, 15.192083], [4.987624, 1.527365, 16.470374], [6.943932, 3.163485, 16.487489], [3.461421, 0.86486, 18.02272], [5.210205, 0.972701, 0.892828], [6.967277, 2.512999, 1.583561], [6.966776, 0.240187, 2.406601], [5.233171, 1.766617, 3.275797], [5.249302, 7.221792, 3.834277], [3.470634, 8.915199, 12.857875], [5.213015, 2.736214, 12.026244], [6.950374, 4.301583, 11.237219], [6.9511, 1.948665, 10.503803], [5.212151, 3.501355, 9.70567], [5.213764, 8.940254, 8.928319], [6.952981, 2.699146, 8.199235], [5.213153, 4.285751, 7.376093], [5.218258, 1.936496, 6.532022], [6.954597, 3.491734, 5.999688], [6.960014, 1.026036, 4.916448], [6.948837, 5.811944, 14.238187], [1.696323, 7.413181, 13.670059], [6.943982, 8.137562, 15.363097], [6.938776, 5.785531, 16.43625], [1.762996, 7.112143, 17.054078], [5.189055, 4.814876, 17.842107], [6.967119, 4.827925, 0.939064], [1.716832, 6.401772, 1.645193], [1.747637, 4.111242, 2.451358], [6.965363, 5.64663, 3.326836], [6.96685, 3.310559, 3.827259], [5.211863, 5.052849, 12.795212], [6.949699, 6.639881, 12.013585], [1.726345, 8.189652, 11.271288], [1.732483, 5.845268, 10.478772], [6.95183, 7.395989, 9.705222], [6.952709, 5.052452, 8.912451], [1.736233, 6.590219, 8.191959], [6.954198, 8.176567, 7.379114], [6.955051, 5.82639, 6.521406], [1.739317, 7.38505, 6.003581], [1.746986, 4.907604, 4.924256]]}, "relaxed_by_dft_angstrom": {"symbols": ["Ni", "Ni", "Ni", "Ni", "Ni", "Ni", "Ni", "Ni", "Ni", "Ni", "Ni", "Ni", "Ni", "Ni", "Ni", "Ni", "Ni", "Ni", "Ni", "Ni", "Ni", "Ni", "Ni", "Ni", "Ni", "Ni", "Ni", "Ni", "Ni", "Ni", "Ni", "Ni", "Ni", "Ni", "Ni", "Ni", "Ni", "Ni", "Ni", "Ni", "Ni", "Ni", "Ni", "Ni", "Ni", "Ni", "Ni", "Ni", "Y", "Ni", "Ni", "Ni", "Ni", "Ni", "Ni", "Ni", "Ni", "Ni", "Ni", "Ni", "Ni", "Ni", "Ni", "Ni", "Ni", "Ni", "Ni", "Ni", "Ni", "Ni", "Ni", "Ni", "Ni", "Ni", "Ni", "Ni", "Ni", "Ni", "Ni", "Ni", "Ni", "Ni", "Ni", "Ni", "Ni", "Ni", "Ni", "Ni"], "cell": [[6.9568, 0.0, 0.0], [0.0, 7.777939, 0.0], [-0.028987, 1.490772, 17.769768]], "positions": [[1.741889, 1.978398, 14.300752], [3.470139, 3.495303, 13.580527], [1.894105, 4.40054, 15.165591], [1.941046, 1.533045, 16.471969], [3.462197, 3.304512, 16.946511], [6.93935, 0.832797, 17.851511], [1.770918, 0.983369, 0.906023], [3.488457, 2.525788, 1.586271], [3.48758, 0.238217, 2.497565], [1.740759, 1.778492, 3.259949], [1.725665, 7.230135, 3.838475], [6.948956, 8.955616, 12.862822], [1.729789, 2.73625, 12.023723], [3.472451, 4.284794, 11.254613], [3.472936, 1.938966, 10.516432], [1.734871, 3.499437, 9.706796], [1.735177, 8.940947, 8.939698], [3.475142, 2.697142, 8.200582], [1.738299, 4.278605, 7.383984], [1.738367, 1.917322, 6.541476], [3.477166, 3.481389, 5.995106], [3.481155, 1.042269, 4.915084], [3.468891, 5.896607, 14.188998], [5.246942, 7.403271, 13.645003], [3.465706, 7.982365, 15.251611], [3.462317, 5.640756, 16.448362], [5.151667, 7.128432, 17.046432], [1.733387, 4.836979, 17.858617], [3.489, 4.890127, 0.955627], [5.259811, 6.402834, 1.641257], [5.226502, 4.108876, 2.445963], [3.486103, 5.673415, 3.301243], [3.48721, 3.322987, 3.821615], [1.73227, 5.059747, 12.796042], [3.471855, 6.645343, 11.991497], [5.217385, 8.177044, 11.27964], [5.212582, 5.836556, 10.491154], [3.473941, 7.395848, 9.700506], [3.474559, 5.052095, 8.928792], [5.213539, 6.588657, 8.192737], [3.476304, 8.171167, 7.38649], [3.477456, 5.806026, 6.529898], [5.215207, 7.378356, 6.001983], [5.219232, 4.917707, 4.916481], [5.198163, 1.978147, 14.300762], [6.948494, 3.513747, 13.601571], [5.039303, 4.403137, 15.168085], [4.984192, 1.534701, 16.471802], [6.942497, 3.178303, 16.480938], [3.461131, 0.885023, 18.031074], [5.207284, 0.983618, 0.905867], [6.967037, 2.514954, 1.587717], [6.966022, 0.239011, 2.401651], [5.231933, 1.778427, 3.25987], [5.248489, 7.229881, 3.838602], [3.470686, 8.922654, 12.85022], [5.213516, 2.736385, 12.023909], [6.950684, 4.291251, 11.247905], [6.951305, 1.942226, 10.513919], [5.212844, 3.499392, 9.706808], [5.213894, 8.940957, 8.939716], [6.953533, 2.696787, 8.20196], [5.214324, 4.278546, 7.384047], [5.216359, 1.917346, 6.541382], [6.955588, 3.478065, 6.001684], [6.960053, 1.043019, 4.908783], [6.948628, 5.801341, 14.246089], [1.691941, 7.403563, 13.644158], [6.944703, 8.130662, 15.340582], [6.939263, 5.81112, 16.438779], [1.771194, 7.127606, 17.045596], [5.188618, 4.836475, 17.85863], [6.967327, 4.840193, 0.943996], [1.717362, 6.402939, 1.640982], [1.748839, 4.108963, 2.446094], [6.964748, 5.662016, 3.303285], [6.965425, 3.327186, 3.83474], [5.209162, 5.059883, 12.796911], [6.9499, 6.636198, 12.012159], [1.727203, 8.177007, 11.279535], [1.733414, 5.836623, 10.491028], [6.95227, 7.392689, 9.704913], [6.95298, 5.053162, 8.923156], [1.736812, 6.588657, 8.192718], [6.954647, 8.16859, 7.387811], [6.955733, 5.805519, 6.528418], [1.738926, 7.378239, 6.002108], [1.743772, 4.91794, 4.916518]]}}, {"cell": "Σ5(210) tilt boundary with one Y", "site": "in place of one Ni, 0.5 Å from site 2, 15 neighbours at 2.56–3.09 Å and the next at 3.42", "energy_from_the_grain_eV": -1.796, "dft_version": "0.2.0", "k_mesh": [5, 4, 2], "energy_eV": -512390.77933082427, "stress_GPa": [[-0.4803, -0.0032, -0.1391], [-0.0032, -0.048, -0.738], [-0.1391, -0.738, -2.5101]], "total_site_moment_bohr_magnetons": 68.89, "start_made_by": "relaxation in the learned potential PET-OMat", "start_angstrom": {"symbols": ["Ni", "Ni", "Ni", "Ni", "Ni", "Ni", "Ni", "Ni", "Ni", "Ni", "Ni", "Ni", "Ni", "Ni", "Ni", "Ni", "Ni", "Ni", "Ni", "Ni", "Ni", "Ni", "Ni", "Ni", "Ni", "Ni", "Ni", "Ni", "Ni", "Ni", "Ni", "Y", "Ni", "Ni", "Ni", "Ni", "Ni", "Ni", "Ni", "Ni", "Ni", "Ni", "Ni", "Ni", "Ni", "Ni", "Ni", "Ni", "Ni", "Ni", "Ni", "Ni", "Ni", "Ni", "Ni", "Ni", "Ni", "Ni", "Ni", "Ni", "Ni", "Ni", "Ni", "Ni", "Ni", "Ni", "Ni", "Ni", "Ni", "Ni", "Ni", "Ni", "Ni", "Ni", "Ni", "Ni", "Ni", "Ni", "Ni", "Ni", "Ni", "Ni", "Ni", "Ni", "Ni", "Ni", "Ni", "Ni"], "cell": [[6.9568, 0.0, 0.0], [0.0, 7.777939, 0.0], [-0.028987, 1.490772, 17.769768]], "positions": [[1.727103, 1.852696, 14.019008], [3.465434, 3.418062, 14.50532], [1.729267, 4.943116, 15.370722], [1.733425, 2.641639, 16.221535], [3.462884, 4.17063, 16.899044], [6.940302, 1.884679, 17.756636], [1.792607, 1.904552, 0.806611], [3.490034, 3.504934, 1.37048], [3.485262, 1.145568, 2.496771], [1.703531, 2.125397, 4.219113], [1.510329, 7.723619, 3.588389], [6.9474, 8.235546, 12.915975], [1.732482, 2.068848, 11.851579], [3.474184, 3.627747, 11.257859], [3.47564, 1.282512, 10.455374], [1.733436, 2.881101, 9.634291], [1.745248, 8.315541, 8.90341], [3.47745, 2.10406, 8.144222], [1.743233, 3.681957, 7.329195], [1.766346, 1.345808, 6.592163], [3.47879, 2.923229, 5.834855], [3.480136, 0.64097, 4.988375], [3.465109, 5.748033, 13.994407], [5.207531, 7.310302, 14.510707], [3.464329, 8.843516, 15.401264], [3.463504, 6.532045, 16.183051], [5.200769, 8.069238, 16.909538], [1.724271, 5.739876, 17.687553], [3.490291, 5.78737, 0.754445], [5.231643, 7.320335, 1.420093], [5.392409, 4.89772, 2.320839], [3.484889, 6.091142, 3.638312], [3.478865, 3.468305, 3.560645], [1.732204, 4.345156, 12.898524], [3.474933, 5.955065, 11.832128], [5.213544, 7.515992, 11.269931], [5.217422, 5.177523, 10.43484], [3.476293, 6.767994, 9.621382], [3.476955, 4.432495, 8.895348], [5.211883, 5.992788, 8.104115], [3.478343, 7.548515, 7.29507], [3.478891, 5.239167, 6.526926], [5.236268, 6.781918, 5.788398], [5.228927, 4.430511, 4.985078], [5.202946, 1.85308, 14.019022], [6.944232, 3.412872, 14.493545], [5.199577, 4.942898, 15.370425], [5.19376, 2.642053, 16.221577], [6.941789, 4.161141, 16.864937], [3.462435, 1.847641, 17.763236], [5.186595, 1.904406, 0.807625], [6.967654, 3.415733, 1.301966], [6.965509, 1.327731, 2.396897], [5.256949, 2.12825, 4.21936], [5.453335, 7.729856, 3.588653], [3.469352, 8.233383, 12.914841], [5.217536, 2.068794, 11.851696], [6.952631, 3.630567, 11.257807], [6.954105, 1.282647, 10.448565], [5.218958, 2.881037, 9.634332], [5.208441, 8.315713, 8.903181], [6.955804, 2.100613, 8.132216], [5.213259, 3.681695, 7.329044], [5.191457, 1.346112, 6.591508], [6.958327, 2.890759, 5.845382], [6.95909, 0.609987, 5.162349], [6.943468, 5.738352, 14.002728], [1.723671, 7.310189, 14.510663], [6.942657, 8.850496, 15.407902], [6.942181, 6.534645, 16.186607], [1.725106, 8.06922, 16.909639], [5.200094, 5.73953, 17.686287], [6.968472, 5.812057, 0.725567], [1.748971, 7.321301, 1.419188], [1.579847, 4.896931, 2.324783], [6.957668, 5.946739, 4.117452], [6.959785, 3.607742, 3.563386], [5.206645, 4.34516, 12.898474], [6.953249, 5.955288, 11.842892], [1.734768, 7.516056, 11.270284], [1.733946, 5.177643, 10.4348], [6.954476, 6.764433, 9.636391], [6.955232, 4.435103, 8.878252], [1.743049, 5.992836, 8.104383], [6.956633, 7.556338, 7.373088], [6.957019, 5.233589, 6.534261], [1.722512, 6.781106, 5.7885], [1.731238, 4.431446, 4.984616]]}, "relaxed_by_dft_angstrom": {"symbols": ["Ni", "Ni", "Ni", "Ni", "Ni", "Ni", "Ni", "Ni", "Ni", "Ni", "Ni", "Ni", "Ni", "Ni", "Ni", "Ni", "Ni", "Ni", "Ni", "Ni", "Ni", "Ni", "Ni", "Ni", "Ni", "Ni", "Ni", "Ni", "Ni", "Ni", "Ni", "Y", "Ni", "Ni", "Ni", "Ni", "Ni", "Ni", "Ni", "Ni", "Ni", "Ni", "Ni", "Ni", "Ni", "Ni", "Ni", "Ni", "Ni", "Ni", "Ni", "Ni", "Ni", "Ni", "Ni", "Ni", "Ni", "Ni", "Ni", "Ni", "Ni", "Ni", "Ni", "Ni", "Ni", "Ni", "Ni", "Ni", "Ni", "Ni", "Ni", "Ni", "Ni", "Ni", "Ni", "Ni", "Ni", "Ni", "Ni", "Ni", "Ni", "Ni", "Ni", "Ni", "Ni", "Ni", "Ni", "Ni"], "cell": [[6.9568, 0.0, 0.0], [0.0, 7.777939, 0.0], [-0.028987, 1.490772, 17.769768]], "positions": [[1.726727, 1.866858, 14.01659], [3.465481, 3.431719, 14.505044], [1.727917, 4.953204, 15.37234], [1.732772, 2.644999, 16.221578], [3.462641, 4.174995, 16.898045], [6.940332, 1.891014, 17.751838], [1.79544, 1.916311, 0.804768], [3.490395, 3.515459, 1.371493], [3.486427, 1.142139, 2.479143], [1.696013, 2.122239, 4.208383], [1.513178, 7.718365, 3.588797], [6.947644, 8.231789, 12.914617], [1.730827, 2.05828, 11.848461], [3.474055, 3.616411, 11.26623], [3.475272, 1.275403, 10.456406], [1.73517, 2.879092, 9.635793], [1.744391, 8.314171, 8.902407], [3.477454, 2.099807, 8.14353], [1.741997, 3.676396, 7.331479], [1.765829, 1.343398, 6.587662], [3.479251, 2.920456, 5.835143], [3.480342, 0.642598, 4.989883], [3.465134, 5.75855, 13.995161], [5.205427, 7.323219, 14.512398], [3.464315, 8.850318, 15.396267], [3.463195, 6.533968, 16.187981], [5.199763, 8.071446, 16.906911], [1.721896, 5.746242, 17.695267], [3.490329, 5.803707, 0.753887], [5.235522, 7.33422, 1.414644], [5.410244, 4.907574, 2.3043], [3.484305, 6.082935, 3.629573], [3.479783, 3.443887, 3.560714], [1.729604, 4.343212, 12.90026], [3.474932, 5.94684, 11.832765], [5.213442, 7.504577, 11.27062], [5.217478, 5.169412, 10.438997], [3.476139, 6.764379, 9.622567], [3.476691, 4.427856, 8.903167], [5.213109, 5.988098, 8.109136], [3.478287, 7.544791, 7.295452], [3.47892, 5.233043, 6.537648], [5.239002, 6.779914, 5.798147], [5.228664, 4.420549, 4.990251], [5.203634, 1.866867, 14.016602], [6.943993, 3.427238, 14.49418], [5.200815, 4.953137, 15.37211], [5.193762, 2.645051, 16.221522], [6.9414, 4.162906, 16.865962], [3.46181, 1.852722, 17.757494], [5.183552, 1.91614, 0.804145], [6.967593, 3.409, 1.302613], [6.964196, 1.318994, 2.389009], [5.265467, 2.123396, 4.207481], [5.451118, 7.720926, 3.588947], [3.469318, 8.232819, 12.911946], [5.218807, 2.058384, 11.848512], [6.95252, 3.618801, 11.261444], [6.953638, 1.276527, 10.449348], [5.217136, 2.87909, 9.635782], [5.208973, 8.314179, 8.902262], [6.955751, 2.096697, 8.133849], [5.214469, 3.676301, 7.33161], [5.192004, 1.343419, 6.58716], [6.957901, 2.877961, 5.842962], [6.95909, 0.60141, 5.155289], [6.94361, 5.755384, 14.004996], [1.725494, 7.323261, 14.512454], [6.942741, 8.856256, 15.403042], [6.941869, 6.540237, 16.193715], [1.725908, 8.071398, 16.907175], [5.201948, 5.746265, 17.694212], [6.968646, 5.826689, 0.728502], [1.745168, 7.334193, 1.414778], [1.563026, 4.905005, 2.30753], [6.959204, 5.950362, 4.129979], [6.960252, 3.618107, 3.568631], [5.209166, 4.343356, 12.900166], [6.953195, 5.945782, 11.842581], [1.734702, 7.504484, 11.270699], [1.73317, 5.169372, 10.439135], [6.954502, 6.763116, 9.638488], [6.955233, 4.432712, 8.881593], [1.741671, 5.988064, 8.10912], [6.956586, 7.554039, 7.375709], [6.957194, 5.225336, 6.535396], [1.720116, 6.779645, 5.797964], [1.732138, 4.421519, 4.989989]]}}, {"cell": "clean Σ9(221) tilt boundary", "dft_version": "0.2.0", "k_mesh": [5, 5, 2], "energy_eV": -561138.5082560682, "stress_GPa": [[1.4584, -0.0, 0.0], [-0.0, -0.1694, -0.0], [0.0, -0.0, -0.5328]], "total_site_moment_bohr_magnetons": 76.3, "start_made_by": "relaxation in the learned potential PET-OMat", "start_angstrom": {"symbols": ["Ni", "Ni", "Ni", "Ni", "Ni", "Ni", "Ni", "Ni", "Ni", "Ni", "Ni", "Ni", "Ni", "Ni", "Ni", "Ni", "Ni", "Ni", "Ni", "Ni", "Ni", "Ni", "Ni", "Ni", "Ni", "Ni", "Ni", "Ni", "Ni", "Ni", "Ni", "Ni", "Ni", "Ni", "Ni", "Ni", "Ni", "Ni", "Ni", "Ni", "Ni", "Ni", "Ni", "Ni", "Ni", "Ni", "Ni", "Ni", "Ni", "Ni", "Ni", "Ni", "Ni", "Ni", "Ni", "Ni", "Ni", "Ni", "Ni", "Ni", "Ni", "Ni", "Ni", "Ni", "Ni", "Ni", "Ni", "Ni", "Ni", "Ni", "Ni", "Ni", "Ni", "Ni", "Ni", "Ni", "Ni", "Ni", "Ni", "Ni", "Ni", "Ni", "Ni", "Ni", "Ni", "Ni", "Ni", "Ni", "Ni", "Ni", "Ni", "Ni", "Ni", "Ni", "Ni", "Ni"], "cell": [[7.378801, -0.0, -0.0], [0.0, 7.378801, -0.0], [0.0, 0.0, 19.057389]], "positions": [[3.07473, 4.954453, 14.376013], [4.304531, 1.265053, 15.427289], [3.07473, 3.251976, 15.909833], [4.304531, 5.379614, 16.408877], [3.07473, 7.372618, 17.054974], [4.304531, 2.057032, 17.678856], [3.07473, 4.133414, 18.191449], [4.304531, 6.157367, 18.790021], [0.61513, 0.814702, 0.331964], [1.84493, 2.904012, 0.885254], [0.61513, 4.940148, 1.484586], [1.84493, 6.964101, 2.083158], [0.61513, 1.661682, 2.595752], [1.84493, 3.724896, 3.219634], [0.61513, 5.717901, 3.86573], [1.84493, 0.466738, 4.364774], [1.84493, 6.941376, 13.893469], [3.07473, 1.690213, 13.394425], [1.84493, 3.683218, 12.748328], [3.07473, 5.746432, 12.124446], [1.84493, 0.444014, 11.611853], [3.07473, 2.467966, 11.013281], [1.84493, 4.504102, 10.413949], [3.07473, 6.593412, 9.860659], [1.84493, 1.250748, 9.261327], [3.07473, 3.2747, 8.662755], [1.84493, 5.351082, 8.150161], [3.07473, 0.035496, 7.526279], [1.84493, 2.0285, 6.880183], [3.07473, 4.156139, 6.381139], [1.84493, 6.143061, 5.898594], [3.07473, 2.453661, 4.847318], [5.534331, 4.954453, 14.376013], [6.764131, 1.265053, 15.427289], [5.534331, 3.251976, 15.909833], [6.764131, 5.379614, 16.408877], [5.534331, 7.372618, 17.054974], [6.764131, 2.057032, 17.678856], [5.534331, 4.133414, 18.191449], [6.764131, 6.157367, 18.790021], [3.07473, 0.814702, 0.331964], [4.304531, 2.904012, 0.885254], [3.07473, 4.940148, 1.484586], [4.304531, 6.964101, 2.083158], [3.07473, 1.661682, 2.595752], [4.304531, 3.724896, 3.219634], [3.07473, 5.717901, 3.86573], [4.304531, 0.466738, 4.364774], [4.304531, 6.941376, 13.893469], [5.534331, 1.690213, 13.394425], [4.304531, 3.683218, 12.748328], [5.534331, 5.746432, 12.124446], [4.304531, 0.444014, 11.611853], [5.534331, 2.467966, 11.013281], [4.304531, 4.504102, 10.413949], [5.534331, 6.593412, 9.860659], [4.304531, 1.250748, 9.261327], [5.534331, 3.2747, 8.662755], [4.304531, 5.351082, 8.150161], [5.534331, 0.035496, 7.526279], [4.304531, 2.0285, 6.880183], [5.534331, 4.156139, 6.381139], [4.304531, 6.143061, 5.898594], [5.534331, 2.453661, 4.847318], [0.61513, 4.954453, 14.376013], [1.84493, 1.265053, 15.427289], [0.61513, 3.251976, 15.909833], [1.84493, 5.379614, 16.408877], [0.61513, 7.372618, 17.054974], [1.84493, 2.057032, 17.678856], [0.61513, 4.133414, 18.191449], [1.84493, 6.157367, 18.790021], [5.534331, 0.814702, 0.331964], [6.764131, 2.904012, 0.885254], [5.534331, 4.940148, 1.484586], [6.764131, 6.964101, 2.083158], [5.534331, 1.661682, 2.595752], [6.764131, 3.724896, 3.219634], [5.534331, 5.717901, 3.86573], [6.764131, 0.466738, 4.364774], [6.764131, 6.941376, 13.893469], [0.61513, 1.690213, 13.394425], [6.764131, 3.683218, 12.748328], [0.61513, 5.746432, 12.124446], [6.764131, 0.444014, 11.611853], [0.61513, 2.467966, 11.013281], [6.764131, 4.504102, 10.413949], [0.61513, 6.593412, 9.860659], [6.764131, 1.250748, 9.261327], [0.61513, 3.2747, 8.662755], [6.764131, 5.351082, 8.150161], [0.61513, 0.035496, 7.526279], [6.764131, 2.0285, 6.880183], [0.61513, 4.156139, 6.381139], [6.764131, 6.143061, 5.898594], [0.61513, 2.453661, 4.847318]]}, "relaxed_by_dft_angstrom": {"symbols": ["Ni", "Ni", "Ni", "Ni", "Ni", "Ni", "Ni", "Ni", "Ni", "Ni", "Ni", "Ni", "Ni", "Ni", "Ni", "Ni", "Ni", "Ni", "Ni", "Ni", "Ni", "Ni", "Ni", "Ni", "Ni", "Ni", "Ni", "Ni", "Ni", "Ni", "Ni", "Ni", "Ni", "Ni", "Ni", "Ni", "Ni", "Ni", "Ni", "Ni", "Ni", "Ni", "Ni", "Ni", "Ni", "Ni", "Ni", "Ni", "Ni", "Ni", "Ni", "Ni", "Ni", "Ni", "Ni", "Ni", "Ni", "Ni", "Ni", "Ni", "Ni", "Ni", "Ni", "Ni", "Ni", "Ni", "Ni", "Ni", "Ni", "Ni", "Ni", "Ni", "Ni", "Ni", "Ni", "Ni", "Ni", "Ni", "Ni", "Ni", "Ni", "Ni", "Ni", "Ni", "Ni", "Ni", "Ni", "Ni", "Ni", "Ni", "Ni", "Ni", "Ni", "Ni", "Ni", "Ni"], "cell": [[7.378801, 0.0, 0.0], [0.0, 7.378801, 0.0], [0.0, 0.0, 19.057389]], "positions": [[3.07473, 4.957067, 14.374823], [4.304531, 1.267666, 15.428479], [3.07473, 3.258985, 15.918489], [4.304531, 5.375549, 16.419784], [3.07473, 7.376169, 17.06123], [4.304531, 2.056796, 17.678115], [3.07473, 4.130511, 18.196071], [4.304531, 6.160526, 18.795124], [0.61513, 0.817953, 0.330651], [1.84493, 2.90076, 0.886568], [0.61513, 4.936989, 1.479484], [1.84493, 6.967003, 2.078536], [0.61513, 1.661918, 2.596492], [1.84493, 3.721346, 3.213377], [0.61513, 5.721965, 3.854824], [1.84493, 0.459728, 4.356119], [1.84493, 6.948386, 13.884813], [3.07473, 1.686149, 13.383518], [1.84493, 3.686769, 12.742072], [3.07473, 5.746197, 12.125187], [1.84493, 0.441111, 11.607231], [3.07473, 2.471125, 11.008178], [1.84493, 4.507354, 10.415262], [3.07473, 6.590161, 9.859345], [1.84493, 1.247589, 9.266429], [3.07473, 3.277603, 8.667377], [1.84493, 5.351318, 8.149421], [3.07473, 0.031945, 7.532536], [1.84493, 2.032565, 6.891089], [3.07473, 4.149129, 6.389794], [1.84493, 6.140448, 5.899784], [3.07473, 2.451047, 4.846129], [5.534331, 4.957067, 14.374823], [6.764131, 1.267666, 15.428479], [5.534331, 3.258985, 15.918489], [6.764131, 5.375549, 16.419784], [5.534331, 7.376169, 17.06123], [6.764131, 2.056796, 17.678115], [5.534331, 4.130511, 18.196071], [6.764131, 6.160526, 18.795124], [3.07473, 0.817953, 0.330651], [4.304531, 2.90076, 0.886568], [3.07473, 4.936989, 1.479484], [4.304531, 6.967003, 2.078536], [3.07473, 1.661918, 2.596492], [4.304531, 3.721346, 3.213377], [3.07473, 5.721965, 3.854824], [4.304531, 0.459728, 4.356119], [4.304531, 6.948386, 13.884813], [5.534331, 1.686149, 13.383518], [4.304531, 3.686769, 12.742072], [5.534331, 5.746197, 12.125187], [4.304531, 0.441111, 11.607231], [5.534331, 2.471125, 11.008178], [4.304531, 4.507354, 10.415262], [5.534331, 6.590161, 9.859345], [4.304531, 1.247589, 9.266429], [5.534331, 3.277603, 8.667377], [4.304531, 5.351318, 8.149421], [5.534331, 0.031945, 7.532536], [4.304531, 2.032565, 6.891089], [5.534331, 4.149129, 6.389794], [4.304531, 6.140448, 5.899784], [5.534331, 2.451047, 4.846129], [0.61513, 4.957067, 14.374823], [1.84493, 1.267666, 15.428479], [0.61513, 3.258985, 15.918489], [1.84493, 5.375549, 16.419784], [0.61513, 7.376169, 17.06123], [1.84493, 2.056796, 17.678115], [0.61513, 4.130511, 18.196071], [1.84493, 6.160526, 18.795124], [5.534331, 0.817953, 0.330651], [6.764131, 2.90076, 0.886568], [5.534331, 4.936989, 1.479484], [6.764131, 6.967003, 2.078536], [5.534331, 1.661918, 2.596492], [6.764131, 3.721346, 3.213377], [5.534331, 5.721965, 3.854824], [6.764131, 0.459728, 4.356119], [6.764131, 6.948386, 13.884813], [0.61513, 1.686149, 13.383518], [6.764131, 3.686769, 12.742072], [0.61513, 5.746197, 12.125187], [6.764131, 0.441111, 11.607231], [0.61513, 2.471125, 11.008178], [6.764131, 4.507354, 10.415262], [0.61513, 6.590161, 9.859345], [6.764131, 1.247589, 9.266429], [0.61513, 3.277603, 8.667377], [6.764131, 5.351318, 8.149421], [0.61513, 0.031945, 7.532536], [6.764131, 2.032565, 6.891089], [0.61513, 4.149129, 6.389794], [6.764131, 6.140448, 5.899784], [0.61513, 2.451047, 4.846129]]}}, {"cell": "Σ9(221) tilt boundary with one Y", "site": "in place of one Ni, 0.5 Å from site 2, with like sites only 2.46 Å apart, 13 neighbours at 2.43–3.00 Å and the next at 3.22", "energy_from_the_grain_eV": -1.62, "dft_version": "0.2.0", "k_mesh": [5, 5, 2], "energy_eV": -559153.5935399771, "stress_GPa": [[-0.6685, -0.0, -0.0], [-0.0, -2.5041, 0.345], [-0.0, 0.345, -3.3453]], "total_site_moment_bohr_magnetons": 73.48, "start_made_by": "relaxation in the learned potential PET-OMat", "start_angstrom": {"symbols": ["Ni", "Ni", "Ni", "Ni", "Ni", "Ni", "Ni", "Ni", "Ni", "Ni", "Ni", "Ni", "Ni", "Ni", "Ni", "Ni", "Ni", "Ni", "Ni", "Ni", "Ni", "Ni", "Ni", "Ni", "Ni", "Ni", "Ni", "Ni", "Ni", "Ni", "Ni", "Ni", "Ni", "Ni", "Ni", "Ni", "Ni", "Ni", "Ni", "Ni", "Ni", "Ni", "Ni", "Ni", "Ni", "Ni", "Ni", "Ni", "Ni", "Ni", "Ni", "Ni", "Ni", "Ni", "Ni", "Ni", "Ni", "Ni", "Ni", "Ni", "Ni", "Ni", "Ni", "Ni", "Ni", "Ni", "Y", "Ni", "Ni", "Ni", "Ni", "Ni", "Ni", "Ni", "Ni", "Ni", "Ni", "Ni", "Ni", "Ni", "Ni", "Ni", "Ni", "Ni", "Ni", "Ni", "Ni", "Ni", "Ni", "Ni", "Ni", "Ni", "Ni", "Ni", "Ni", "Ni"], "cell": [[7.378801, 0.0, 0.0], [0.0, 7.378801, 0.0], [0.0, 0.0, 19.057389]], "positions": [[3.050576, 5.001048, 14.408469], [4.305475, 1.161603, 15.508311], [3.142666, 3.197437, 15.945829], [4.305475, 5.347312, 16.460051], [3.105779, 7.339549, 17.209105], [4.305475, 2.021649, 17.745418], [3.065524, 4.089121, 18.21229], [4.305475, 6.092755, 18.876935], [0.616074, 0.794975, 0.374152], [1.843887, 2.877241, 0.905884], [0.616074, 4.899262, 1.538559], [1.843109, 6.935947, 2.123755], [0.616074, 1.644732, 2.615853], [1.846567, 3.689986, 3.251252], [0.616074, 5.687532, 3.893206], [1.844859, 0.448352, 4.364403], [1.937955, 7.044532, 13.639276], [3.067436, 1.80742, 13.477773], [1.821736, 3.772675, 12.748744], [3.093619, 5.758118, 12.072483], [1.865372, 0.5014, 11.488449], [3.072848, 2.535462, 11.030437], [1.846905, 4.548951, 10.379041], [3.086284, 6.625287, 9.825992], [1.848892, 1.30339, 9.233485], [3.075998, 3.316623, 8.655989], [1.848901, 5.380622, 8.123266], [3.079592, 0.072605, 7.525363], [1.846438, 2.074323, 6.897973], [3.076779, 4.169052, 6.36056], [1.848976, 6.163781, 5.909909], [3.078578, 2.421195, 4.873107], [5.560373, 5.001048, 14.408469], [6.697317, 0.934698, 15.46818], [5.468283, 3.197437, 15.945829], [6.739137, 5.40832, 16.490268], [5.50517, 7.339549, 17.209105], [6.756201, 2.012598, 17.701609], [5.545426, 4.089121, 18.21229], [6.767167, 6.108152, 18.873896], [3.078678, 0.781976, 0.404767], [4.305475, 2.881137, 0.925143], [3.072575, 4.895762, 1.531547], [4.305475, 6.931624, 2.127406], [3.075003, 1.646024, 2.627736], [4.305475, 3.694761, 3.255235], [3.075662, 5.690818, 3.891745], [4.305475, 0.444968, 4.368384], [4.305475, 6.978643, 13.851231], [5.543514, 1.80742, 13.477773], [4.305475, 3.754035, 12.756154], [5.517331, 5.758118, 12.072483], [4.305475, 0.504482, 11.630702], [5.538101, 2.535462, 11.030437], [4.305475, 4.532617, 10.385554], [5.524665, 6.625287, 9.825992], [4.305475, 1.298719, 9.288405], [5.534952, 3.316623, 8.655989], [4.305475, 5.374788, 8.130605], [5.531358, 0.072605, 7.525363], [4.305475, 2.070483, 6.915397], [5.534171, 4.169052, 6.36056], [4.305475, 6.161079, 5.914623], [5.532372, 2.421195, 4.873107], [0.616074, 5.376895, 14.385865], [1.913632, 0.934698, 15.46818], [0.616074, 3.173119, 15.426669], [1.871813, 5.40832, 16.490268], [0.616074, 7.344243, 17.177711], [1.854748, 2.012598, 17.701609], [0.616074, 4.094026, 18.204295], [1.843783, 6.108152, 18.873896], [5.532271, 0.781976, 0.404767], [6.767063, 2.877241, 0.905884], [5.538375, 4.895762, 1.531547], [6.76784, 6.935947, 2.123755], [5.535946, 1.646024, 2.627736], [6.764382, 3.689986, 3.251252], [5.535288, 5.690818, 3.891745], [6.766091, 0.448352, 4.364403], [6.672994, 7.044532, 13.639276], [0.616074, 1.622654, 13.246002], [6.789213, 3.772675, 12.748744], [0.616074, 5.804143, 12.035191], [6.745578, 0.5014, 11.488449], [0.616074, 2.538814, 10.977547], [6.764044, 4.548951, 10.379041], [0.616074, 6.632643, 9.792847], [6.762057, 1.30339, 9.233485], [0.616074, 3.324889, 8.643553], [6.762049, 5.380622, 8.123266], [0.616074, 0.07548, 7.504285], [6.764512, 2.074323, 6.897973], [0.616074, 4.17303, 6.351381], [6.761973, 6.163781, 5.909909], [0.616074, 2.421533, 4.865911]]}, "relaxed_by_dft_angstrom": {"symbols": ["Ni", "Ni", "Ni", "Ni", "Ni", "Ni", "Ni", "Ni", "Ni", "Ni", "Ni", "Ni", "Ni", "Ni", "Ni", "Ni", "Ni", "Ni", "Ni", "Ni", "Ni", "Ni", "Ni", "Ni", "Ni", "Ni", "Ni", "Ni", "Ni", "Ni", "Ni", "Ni", "Ni", "Ni", "Ni", "Ni", "Ni", "Ni", "Ni", "Ni", "Ni", "Ni", "Ni", "Ni", "Ni", "Ni", "Ni", "Ni", "Ni", "Ni", "Ni", "Ni", "Ni", "Ni", "Ni", "Ni", "Ni", "Ni", "Ni", "Ni", "Ni", "Ni", "Ni", "Ni", "Ni", "Ni", "Y", "Ni", "Ni", "Ni", "Ni", "Ni", "Ni", "Ni", "Ni", "Ni", "Ni", "Ni", "Ni", "Ni", "Ni", "Ni", "Ni", "Ni", "Ni", "Ni", "Ni", "Ni", "Ni", "Ni", "Ni", "Ni", "Ni", "Ni", "Ni", "Ni"], "cell": [[7.378801, 0.0, 0.0], [0.0, 7.378801, 0.0], [0.0, 0.0, 19.057389]], "positions": [[3.05288, 5.000498, 14.408709], [4.305475, 1.180613, 15.500627], [3.147082, 3.208024, 15.965455], [4.305475, 5.345679, 16.467749], [3.109686, 7.345699, 17.200994], [4.305475, 2.025233, 17.751032], [3.063299, 4.095178, 18.223451], [4.305475, 6.100032, 18.874889], [0.616074, 0.790915, 0.370538], [1.841942, 2.874079, 0.912071], [0.616074, 4.906089, 1.537506], [1.843231, 6.936315, 2.125817], [0.616074, 1.638355, 2.617118], [1.84572, 3.688797, 3.247735], [0.616074, 5.686136, 3.892362], [1.844862, 0.450026, 4.371313], [1.924196, 7.032389, 13.656443], [3.070382, 1.791893, 13.456074], [1.828816, 3.7675, 12.740566], [3.093615, 5.763653, 12.073306], [1.868304, 0.499602, 11.496516], [3.073884, 2.532426, 11.024345], [1.845245, 4.548097, 10.377861], [3.085352, 6.627247, 9.823927], [1.84996, 1.301787, 9.231288], [3.07611, 3.316621, 8.653458], [1.847752, 5.384268, 8.125597], [3.079355, 0.072924, 7.521642], [1.84632, 2.075689, 6.895839], [3.076535, 4.171594, 6.364072], [1.84878, 6.161636, 5.90857], [3.077406, 2.426679, 4.871454], [5.55807, 5.000498, 14.408709], [6.681774, 0.933487, 15.462311], [5.463868, 3.208024, 15.965455], [6.738098, 5.413457, 16.486581], [5.501263, 7.345699, 17.200994], [6.754681, 2.017296, 17.712394], [5.547651, 4.095178, 18.223451], [6.764873, 6.115362, 18.868676], [3.080841, 0.779278, 0.405945], [4.305475, 2.879315, 0.929017], [3.071493, 4.898258, 1.532156], [4.305475, 6.930692, 2.131552], [3.074805, 1.641482, 2.630718], [4.305475, 3.694029, 3.251384], [3.075716, 5.687836, 3.893717], [4.305475, 0.447951, 4.377969], [4.305475, 6.982045, 13.854065], [5.540567, 1.791893, 13.456074], [4.305475, 3.754081, 12.753478], [5.517334, 5.763653, 12.073306], [4.305475, 0.499787, 11.616572], [5.537065, 2.532426, 11.024345], [4.305475, 4.534649, 10.385846], [5.525597, 6.627247, 9.823927], [4.305475, 1.298347, 9.277628], [5.53484, 3.316621, 8.653458], [4.305475, 5.376306, 8.130641], [5.531595, 0.072924, 7.521642], [4.305475, 2.071159, 6.910219], [5.534415, 4.171594, 6.364072], [4.305475, 6.15924, 5.913523], [5.533543, 2.426679, 4.871454], [0.616074, 5.34686, 14.372603], [1.929176, 0.933487, 15.462311], [0.616074, 3.15439, 15.41656], [1.872851, 5.413457, 16.486581], [0.616074, 7.350855, 17.16373], [1.856269, 2.017296, 17.712394], [0.616074, 4.105159, 18.21429], [1.846076, 6.115362, 18.868676], [5.530108, 0.779278, 0.405945], [6.769007, 2.874079, 0.912071], [5.539456, 4.898258, 1.532156], [6.767719, 6.936315, 2.125817], [5.536145, 1.641482, 2.630718], [6.76523, 3.688797, 3.247735], [5.535233, 5.687836, 3.893717], [6.766088, 0.450026, 4.371313], [6.686753, 7.032389, 13.656443], [0.616074, 1.619515, 13.247603], [6.782133, 3.7675, 12.740566], [0.616074, 5.801748, 12.033379], [6.742645, 0.499602, 11.496516], [0.616074, 2.530105, 10.978956], [6.765705, 4.548097, 10.377861], [0.616074, 6.636486, 9.799214], [6.760989, 1.301787, 9.231288], [0.616074, 3.322689, 8.644579], [6.763197, 5.384268, 8.125597], [0.616074, 0.075852, 7.50407], [6.76463, 2.075689, 6.895839], [0.616074, 4.174711, 6.356294], [6.762169, 6.161636, 5.90857], [0.616074, 2.42638, 4.864749]]}}, {"cell": "clean Σ5(100) twist boundary", "dft_version": "0.2.0", "k_mesh": [4, 4, 2], "energy_eV": -584519.1276178955, "stress_GPa": [[1.8382, 0.0, -0.0], [0.0, 1.8382, -0.0], [-0.0, -0.0, 0.2944]], "total_site_moment_bohr_magnetons": 81.76, "start_made_by": "relaxation in the learned potential PET-OMat", "start_angstrom": {"symbols": ["Ni", "Ni", "Ni", "Ni", "Ni", "Ni", "Ni", "Ni", "Ni", "Ni", "Ni", "Ni", "Ni", "Ni", "Ni", "Ni", "Ni", "Ni", "Ni", "Ni", "Ni", "Ni", "Ni", "Ni", "Ni", "Ni", "Ni", "Ni", "Ni", "Ni", "Ni", "Ni", "Ni", "Ni", "Ni", "Ni", "Ni", "Ni", "Ni", "Ni", "Ni", "Ni", "Ni", "Ni", "Ni", "Ni", "Ni", "Ni", "Ni", "Ni", "Ni", "Ni", "Ni", "Ni", "Ni", "Ni", "Ni", "Ni", "Ni", "Ni", "Ni", "Ni", "Ni", "Ni", "Ni", "Ni", "Ni", "Ni", "Ni", "Ni", "Ni", "Ni", "Ni", "Ni", "Ni", "Ni", "Ni", "Ni", "Ni", "Ni", "Ni", "Ni", "Ni", "Ni", "Ni", "Ni", "Ni", "Ni", "Ni", "Ni", "Ni", "Ni", "Ni", "Ni", "Ni", "Ni", "Ni", "Ni", "Ni", "Ni"], "cell": [[7.378801, -2.4596, 0.0], [2.4596, 7.378801, 0.0], [0.0, 0.0, 17.910358]], "positions": [[7.440753, 2.481685, 14.490384], [2.401467, 2.464454, 14.490384], [2.470125, 4.872627, 14.490384], [4.92111, 2.47307, 14.270208], [7.372094, 0.073512, 14.490384], [8.627154, 3.716359, 16.165516], [3.704799, 3.686226, 16.165516], [6.13742, 1.259913, 16.165516], [1.215066, 1.22978, 16.165516], [8.61051, 1.243269, 16.227133], [7.38071, -2.446131, 0.010575], [7.368825, 0.003515, 0.010575], [7.370756, 2.484954, 0.010575], [2.471463, 2.461185, 0.010575], [2.473394, 4.942624, 0.010575], [1.215066, 1.22978, 1.765991], [8.61051, 1.243269, 1.704374], [8.627154, 3.716359, 1.765991], [3.704799, 3.686226, 1.765991], [6.13742, 1.259913, 1.765991], [2.401467, 2.464454, 3.441123], [2.470125, 4.872627, 3.441123], [7.38071, -2.446131, 3.661299], [7.372094, 0.073512, 3.441123], [7.440753, 2.481685, 3.441123], [2.750388, 5.713415, 12.396301], [7.091832, -0.767276, 12.396301], [6.599965, 2.761948, 12.396301], [8.61051, 1.243269, 12.616478], [3.242254, 2.184191, 12.396301], [6.909568, 1.00253, 10.72117], [1.472448, 2.001927, 10.72117], [8.369771, 2.944212, 10.72117], [2.932652, 3.943609, 10.72117], [7.38071, -2.446131, 10.659552], [8.61051, 1.243269, 8.965753], [3.184296, 2.223574, 8.965753], [2.711005, 5.655456, 8.965753], [7.131214, -0.709317, 8.965753], [6.657924, 2.722565, 8.965753], [2.932652, 3.943609, 7.210337], [4.92111, 2.47307, 7.271954], [6.909568, 1.00253, 7.210337], [1.472448, 2.001927, 7.210337], [8.369771, 2.944212, 7.210337], [7.091832, -0.767276, 5.535205], [6.599965, 2.761948, 5.535205], [8.61051, 1.243269, 5.315029], [3.242254, 2.184191, 5.535205], [2.750388, 5.713415, 5.535205], [2.521552, 0.022085, 14.490384], [7.320667, 4.924054, 14.490384], [4.929725, -0.046574, 14.490384], [7.38071, -2.446131, 14.270208], [4.912494, 4.992713, 14.490384], [3.707953, 1.256759, 16.165516], [6.164399, -1.232974, 16.165516], [3.67782, 6.179113, 16.165516], [6.134266, 3.68938, 16.165516], [3.69131, -1.216331, 16.227133], [4.92111, 2.47307, 0.010575], [4.909225, 4.922716, 0.010575], [2.451556, 0.025354, 0.010575], [7.390664, 4.920785, 0.010575], [4.932995, 0.023423, 0.010575], [6.134266, 3.68938, 1.765991], [3.69131, -1.216331, 1.704374], [3.707953, 1.256759, 1.765991], [6.164399, -1.232974, 1.765991], [3.67782, 6.179113, 1.765991], [7.320667, 4.924054, 3.441123], [4.929725, -0.046574, 3.441123], [4.92111, 2.47307, 3.661299], [4.912494, 4.992713, 3.441123], [2.521552, 0.022085, 3.441123], [5.209988, 0.794214, 12.396301], [4.632232, 4.151925, 12.396301], [1.680764, 0.302347, 12.396301], [3.69131, -1.216331, 12.616478], [8.161455, 4.643792, 12.396301], [4.449968, 5.921731, 10.72117], [6.391649, 4.461528, 10.72117], [3.450571, 0.484611, 10.72117], [5.392252, -0.975592, 10.72117], [4.92111, 2.47307, 10.659552], [3.69131, -1.216331, 8.965753], [8.103496, 4.683174, 8.965753], [5.170605, 0.736255, 8.965753], [4.671614, 4.209884, 8.965753], [1.738723, 0.262965, 8.965753], [5.392252, -0.975592, 7.210337], [7.38071, -2.446131, 7.271954], [4.449968, 5.921731, 7.210337], [6.391649, 4.461528, 7.210337], [3.450571, 0.484611, 7.210337], [4.632232, 4.151925, 5.535205], [1.680764, 0.302347, 5.535205], [3.69131, -1.216331, 5.315029], [8.161455, 4.643792, 5.535205], [5.209988, 0.794214, 5.535205]]}, "relaxed_by_dft_angstrom": {"symbols": ["Ni", "Ni", "Ni", "Ni", "Ni", "Ni", "Ni", "Ni", "Ni", "Ni", "Ni", "Ni", "Ni", "Ni", "Ni", "Ni", "Ni", "Ni", "Ni", "Ni", "Ni", "Ni", "Ni", "Ni", "Ni", "Ni", "Ni", "Ni", "Ni", "Ni", "Ni", "Ni", "Ni", "Ni", "Ni", "Ni", "Ni", "Ni", "Ni", "Ni", "Ni", "Ni", "Ni", "Ni", "Ni", "Ni", "Ni", "Ni", "Ni", "Ni", "Ni", "Ni", "Ni", "Ni", "Ni", "Ni", "Ni", "Ni", "Ni", "Ni", "Ni", "Ni", "Ni", "Ni", "Ni", "Ni", "Ni", "Ni", "Ni", "Ni", "Ni", "Ni", "Ni", "Ni", "Ni", "Ni", "Ni", "Ni", "Ni", "Ni", "Ni", "Ni", "Ni", "Ni", "Ni", "Ni", "Ni", "Ni", "Ni", "Ni", "Ni", "Ni", "Ni", "Ni", "Ni", "Ni", "Ni", "Ni", "Ni", "Ni"], "cell": [[7.378801, -2.4596, 0.0], [2.4596, 7.378801, 0.0], [0.0, 0.0, 17.910358]], "positions": [[7.438631, 2.476388, 14.48722], [2.403589, 2.469751, 14.48722], [2.464828, 4.874749, 14.48722], [4.92111, 2.47307, 14.270593], [7.377391, 0.07139, 14.48722], [8.626785, 3.713868, 16.164908], [3.702307, 3.686595, 16.164908], [6.139912, 1.259544, 16.164908], [1.215434, 1.232271, 16.164908], [8.61051, 1.24327, 16.226609], [7.38071, -2.446131, 0.010574], [7.368129, 0.004478, 0.010574], [7.371718, 2.485651, 0.010574], [2.470501, 2.460488, 0.010574], [2.474091, 4.941661, 0.010574], [1.215434, 1.232271, 1.766598], [8.61051, 1.24327, 1.704898], [8.626785, 3.713868, 1.766598], [3.702307, 3.686595, 1.766598], [6.139912, 1.259544, 1.766598], [2.403589, 2.469751, 3.444287], [2.464828, 4.874749, 3.444287], [7.38071, -2.446131, 3.660914], [7.377391, 0.07139, 3.444287], [7.438631, 2.476388, 3.444287], [2.744877, 5.714895, 12.399466], [7.097343, -0.768756, 12.399466], [6.598485, 2.756437, 12.399466], [8.61051, 1.24327, 12.616093], [3.243735, 2.189702, 12.399466], [6.907353, 1.003731, 10.721777], [1.471248, 1.999712, 10.721777], [8.370971, 2.946427, 10.721777], [2.934866, 3.942408, 10.721777], [7.38071, -2.446131, 10.660077], [8.61051, 1.24327, 8.965753], [3.184647, 2.222439, 8.965753], [2.71214, 5.655807, 8.965753], [7.13008, -0.709668, 8.965753], [6.657572, 2.7237, 8.965753], [2.934866, 3.942408, 7.209729], [4.92111, 2.47307, 7.27143], [6.907353, 1.003731, 7.209729], [1.471248, 1.999712, 7.209729], [8.370971, 2.946427, 7.209729], [7.097343, -0.768756, 5.532041], [6.598485, 2.756437, 5.532041], [8.61051, 1.24327, 5.315414], [3.243735, 2.189702, 5.532041], [2.744877, 5.714895, 5.532041], [2.51943, 0.016788, 14.48722], [7.322789, 4.929351, 14.48722], [4.924429, -0.044452, 14.48722], [7.38071, -2.446131, 14.270593], [4.917791, 4.990591, 14.48722], [3.707585, 1.254267, 16.164908], [6.161908, -1.232606, 16.164908], [3.680312, 6.178745, 16.164908], [6.134635, 3.691872, 16.164908], [3.69131, -1.216331, 16.226609], [4.92111, 2.47307, 0.010574], [4.908528, 4.923678, 0.010574], [2.452518, 0.026051, 0.010574], [7.389702, 4.920088, 0.010574], [4.933691, 0.022461, 0.010574], [6.134635, 3.691872, 1.766598], [3.69131, -1.216331, 1.704898], [3.707585, 1.254267, 1.766598], [6.161908, -1.232606, 1.766598], [3.680312, 6.178745, 1.766598], [7.322789, 4.929351, 3.444287], [4.924429, -0.044452, 3.444287], [4.92111, 2.47307, 3.660914], [4.917791, 4.990591, 3.444287], [2.51943, 0.016788, 3.444287], [5.204477, 0.795695, 12.399466], [4.637742, 4.150444, 12.399466], [1.679284, 0.296837, 12.399466], [3.69131, -1.216331, 12.616093], [8.162935, 4.649302, 12.399466], [4.447753, 5.922931, 10.721777], [6.390448, 4.459313, 10.721777], [3.451771, 0.486826, 10.721777], [5.394467, -0.976792, 10.721777], [4.92111, 2.47307, 10.660077], [3.69131, -1.216331, 8.965753], [8.103848, 4.68204, 8.965753], [5.17174, 0.736607, 8.965753], [4.670479, 4.209532, 8.965753], [1.738372, 0.264099, 8.965753], [5.394467, -0.976792, 7.209729], [7.38071, -2.446131, 7.27143], [4.447753, 5.922931, 7.209729], [6.390448, 4.459313, 7.209729], [3.451771, 0.486826, 7.209729], [4.637742, 4.150444, 5.532041], [1.679284, 0.296837, 5.532041], [3.69131, -1.216331, 5.315414], [8.162935, 4.649302, 5.532041], [5.204477, 0.795695, 5.532041]]}}, {"cell": "Σ5(100) twist boundary with one Y", "site": "in place of one Ni, with the grains slid, 12 neighbours at 2.65–2.69 Å and the next at 3.35", "energy_from_the_grain_eV": -1.517, "dft_version": "0.2.0", "k_mesh": [4, 4, 2], "energy_eV": -582534.120477113, "stress_GPa": [[-0.4787, -0.0, -0.0], [-0.0, -0.4787, 0.0], [-0.0, 0.0, -2.3165]], "total_site_moment_bohr_magnetons": 78.49, "start_made_by": "relaxation in the learned potential PET-OMat", "start_angstrom": {"symbols": ["Ni", "Ni", "Ni", "Ni", "Ni", "Ni", "Ni", "Ni", "Ni", "Ni", "Ni", "Ni", "Ni", "Ni", "Ni", "Ni", "Ni", "Ni", "Ni", "Ni", "Ni", "Ni", "Ni", "Ni", "Ni", "Ni", "Y", "Ni", "Ni", "Ni", "Ni", "Ni", "Ni", "Ni", "Ni", "Ni", "Ni", "Ni", "Ni", "Ni", "Ni", "Ni", "Ni", "Ni", "Ni", "Ni", "Ni", "Ni", "Ni", "Ni", "Ni", "Ni", "Ni", "Ni", "Ni", "Ni", "Ni", "Ni", "Ni", "Ni", "Ni", "Ni", "Ni", "Ni", "Ni", "Ni", "Ni", "Ni", "Ni", "Ni", "Ni", "Ni", "Ni", "Ni", "Ni", "Ni", "Ni", "Ni", "Ni", "Ni", "Ni", "Ni", "Ni", "Ni", "Ni", "Ni", "Ni", "Ni", "Ni", "Ni", "Ni", "Ni", "Ni", "Ni", "Ni", "Ni", "Ni", "Ni", "Ni", "Ni"], "cell": [[7.378801, -2.4596, 0.0], [2.4596, 7.378801, 0.0], [0.0, 0.0, 17.910358]], "positions": [[7.871224, 2.717203, 14.31604], [2.970967, 2.775796, 14.514229], [2.996848, 5.169522, 14.514229], [5.365746, 2.737199, 14.517778], [7.939698, 0.278226, 14.579889], [9.08504, 3.923859, 16.209143], [4.181454, 3.952669, 16.265949], [6.663775, 1.518281, 16.209143], [1.750664, 1.477453, 16.209143], [9.121652, 1.52408, 16.232067], [7.878357, -2.204647, 0.026141], [7.880596, 0.268874, 0.026141], [7.874308, 2.723197, 0.045235], [2.939191, 2.714774, 0.054799], [2.947814, 5.195129, 0.054799], [1.733822, 1.477559, 1.782466], [9.085118, 1.508872, 1.784159], [9.085146, 3.940701, 1.782466], [4.181454, 3.952669, 1.732229], [6.663669, 1.501439, 1.782466], [2.946004, 2.78681, 3.447589], [3.007862, 5.194486, 3.447589], [7.810251, -2.204296, 3.445533], [7.886237, 0.197682, 3.449082], [7.871224, 2.717203, 3.667157], [2.212904, 5.579459, 12.415126], [6.649057, -0.968381, 12.649621], [6.147997, 2.32111, 12.415126], [8.249769, 1.189338, 12.41792], [2.559748, 1.99228, 12.415126], [6.380354, 0.783235, 10.627327], [1.01248, 1.751461, 10.627327], [7.874546, 2.724715, 10.624101], [2.493301, 3.739189, 10.698651], [6.904523, -2.715836, 10.627244], [8.128051, 0.994595, 8.927831], [2.727827, 2.008745, 8.917656], [2.242661, 5.40912, 8.917656], [6.642411, -0.967252, 8.950645], [6.126014, 2.496965, 8.917656], [2.488041, 3.708145, 7.17877], [4.426899, 2.254181, 7.178854], [6.401591, 0.733425, 7.193098], [0.96267, 1.730224, 7.193098], [7.874546, 2.724715, 7.246643], [6.649057, -0.968381, 5.307297], [6.196495, 2.423955, 5.521636], [8.162915, 1.042246, 5.526061], [2.662593, 1.943781, 5.521636], [2.164405, 5.476613, 5.521636], [2.952024, 0.257602, 14.31604], [7.814413, 5.169949, 14.579889], [5.391002, 0.326077, 14.579889], [7.890794, -2.257756, 14.583438], [5.404343, 5.131978, 14.514229], [4.152197, 1.508714, 16.231983], [6.641054, -0.966533, 16.210532], [4.217818, 6.393026, 16.231983], [6.625409, 3.923411, 16.231983], [4.157996, -0.949164, 16.209227], [5.420775, 2.708507, 0.054799], [5.427041, 5.190091, 0.054799], [2.955108, 0.263596, 0.045235], [7.864438, 5.176392, 0.026141], [5.409431, 0.269883, 0.026141], [6.661943, 3.938619, 1.784242], [4.174838, -0.94927, 1.782383], [4.167405, 1.472179, 1.784242], [6.641054, -0.966533, 1.71722], [4.20261, 6.42956, 1.784242], [7.867873, 5.250493, 3.449082], [5.471545, 0.272617, 3.449082], [5.354732, 2.712236, 3.44404], [5.429306, 5.120964, 3.447589], [2.952024, 0.257602, 3.667157], [4.481797, 0.640804, 12.421469], [4.189457, 3.950819, 12.620727], [1.419503, -0.119034, 12.421469], [3.350025, -1.46097, 12.411577], [7.498403, 4.261172, 12.421469], [3.969822, 5.646358, 10.698651], [5.875603, 4.161995, 10.698651], [2.955346, 0.265114, 10.624101], [4.896826, -1.229078, 10.627327], [4.395856, 2.259441, 10.698568], [3.180815, -1.484081, 8.917656], [7.618993, 4.44927, 8.927831], [4.683185, 0.517956, 8.927831], [4.182811, 3.951948, 8.934837], [1.22589, 0.009328, 8.927831], [4.946636, -1.207841, 7.193098], [6.883286, -2.666026, 7.193182], [3.938778, 5.651618, 7.17877], [5.880863, 4.193038, 7.17877], [2.955346, 0.265114, 7.246643], [4.189457, 3.950819, 5.295443], [1.272411, -0.03218, 5.522512], [3.247179, -1.412472, 5.525185], [7.585257, 4.408263, 5.522512], [4.628888, 0.553949, 5.522512]]}, "relaxed_by_dft_angstrom": {"symbols": ["Ni", "Ni", "Ni", "Ni", "Ni", "Ni", "Ni", "Ni", "Ni", "Ni", "Ni", "Ni", "Ni", "Ni", "Ni", "Ni", "Ni", "Ni", "Ni", "Ni", "Ni", "Ni", "Ni", "Ni", "Ni", "Ni", "Y", "Ni", "Ni", "Ni", "Ni", "Ni", "Ni", "Ni", "Ni", "Ni", "Ni", "Ni", "Ni", "Ni", "Ni", "Ni", "Ni", "Ni", "Ni", "Ni", "Ni", "Ni", "Ni", "Ni", "Ni", "Ni", "Ni", "Ni", "Ni", "Ni", "Ni", "Ni", "Ni", "Ni", "Ni", "Ni", "Ni", "Ni", "Ni", "Ni", "Ni", "Ni", "Ni", "Ni", "Ni", "Ni", "Ni", "Ni", "Ni", "Ni", "Ni", "Ni", "Ni", "Ni", "Ni", "Ni", "Ni", "Ni", "Ni", "Ni", "Ni", "Ni", "Ni", "Ni", "Ni", "Ni", "Ni", "Ni", "Ni", "Ni", "Ni", "Ni", "Ni", "Ni"], "cell": [[7.378801, -2.4596, 0.0], [2.4596, 7.378801, 0.0], [0.0, 0.0, 17.910358]], "positions": [[7.873346, 2.7225, 14.316012], [2.962646, 2.774874, 14.508104], [3.006519, 5.173599, 14.508104], [5.361372, 2.731001, 14.508104], [7.922247, 0.283046, 14.59692], [9.089209, 3.926233, 16.210147], [4.183946, 3.9523, 16.260273], [6.657483, 1.518766, 16.210147], [1.750412, 1.478762, 16.210147], [9.125187, 1.52708, 16.230641], [7.879494, -2.206231, 0.02949], [7.882876, 0.269047, 0.02949], [7.873346, 2.7225, 0.043846], [2.939779, 2.717212, 0.053599], [2.948858, 5.196466, 0.053599], [1.733244, 1.476552, 1.783227], [9.087744, 1.509363, 1.783976], [9.086998, 3.943401, 1.783227], [4.183946, 3.9523, 1.73364], [6.659694, 1.501599, 1.783227], [2.948408, 2.779739, 3.448129], [3.011385, 5.187837, 3.448129], [7.812753, -2.198796, 3.448062], [7.875442, 0.202306, 3.448062], [7.873346, 2.7225, 3.662447], [2.218708, 5.570396, 12.406522], [6.643546, -0.966901, 12.645822], [6.149183, 2.334203, 12.406522], [8.243324, 1.187008, 12.425198], [2.565849, 1.987062, 12.406522], [6.386085, 0.788697, 10.619509], [1.020343, 1.750161, 10.619509], [7.873346, 2.7225, 10.632397], [2.488576, 3.740251, 10.700266], [6.901008, -2.722498, 10.619509], [8.128233, 0.99434, 8.926675], [2.730018, 2.008972, 8.916827], [2.240618, 5.406227, 8.916827], [6.643546, -0.966901, 8.947581], [6.127273, 2.498372, 8.916827], [2.483977, 3.708742, 7.17797], [4.427503, 2.252331, 7.17797], [6.406478, 0.735145, 7.191214], [0.966791, 1.729767, 7.191214], [7.873346, 2.7225, 7.247747], [6.643546, -0.966901, 5.308166], [6.200674, 2.435977, 5.521179], [8.157578, 1.042513, 5.522318], [2.667623, 1.935571, 5.521179], [2.167217, 5.468623, 5.521179], [2.954146, 0.262899, 14.316012], [7.824445, 5.161953, 14.59692], [5.393599, 0.3118, 14.59692], [7.893493, -2.245602, 14.59692], [5.405245, 5.129726, 14.508104], [4.149565, 1.51474, 16.230641], [6.643546, -0.966901, 16.227463], [4.218326, 6.389859, 16.230641], [6.621505, 3.917919, 16.230641], [4.157879, -0.952963, 16.210147], [5.419033, 2.708133, 0.053599], [5.428112, 5.187387, 0.053599], [2.954146, 0.262899, 0.043846], [7.863816, 5.175953, 0.02949], [5.407599, 0.272429, 0.02949], [6.658949, 3.935637, 1.783976], [4.175047, -0.950753, 1.783227], [4.167282, 1.477297, 1.783976], [6.643546, -0.966901, 1.717643], [4.200609, 6.427303, 1.783976], [7.871251, 5.242694, 3.448062], [5.474339, 0.264995, 3.448062], [5.356506, 2.716762, 3.448129], [5.419483, 5.12486, 3.448129], [2.954146, 0.262899, 3.662447], [4.489637, 0.632877, 12.425198], [4.183946, 3.9523, 12.621601], [1.418654, -0.107078, 12.425198], [3.342442, -1.461264, 12.406522], [7.503369, 4.257991, 12.425198], [3.971897, 5.647669, 10.700266], [5.879315, 4.164348, 10.700266], [2.954146, 0.262899, 10.632397], [4.887948, -1.224362, 10.619509], [4.395994, 2.25693, 10.700266], [3.178273, -1.483174, 8.916827], [7.618459, 4.450659, 8.926675], [4.682305, 0.517786, 8.926675], [4.183946, 3.9523, 8.93281], [1.225986, 0.008012, 8.926675], [4.941501, -1.203969, 7.191214], [6.880614, -2.668946, 7.191214], [3.940388, 5.652269, 7.17797], [5.883914, 4.195857, 7.17797], [2.954146, 0.262899, 7.247747], [4.183946, 3.9523, 5.297622], [1.274159, -0.021332, 5.522318], [3.240668, -1.409773, 5.521179], [7.589114, 4.402486, 5.522318], [4.634132, 0.547131, 5.522318]]}}, {"cell": "Σ5(100) twist boundary with one Y", "site": "in place of one Ni, 0.2 Å from site 4, 12 neighbours at 2.66–2.69 Å and the next at 3.37", "energy_from_the_grain_eV": -1.457, "dft_version": "0.2.0", "k_mesh": [4, 4, 2], "energy_eV": -582534.0472352888, "stress_GPa": [[-1.0792, -0.0, -0.0], [-0.0, -1.0792, 0.0], [-0.0, 0.0, -2.5312]], "total_site_moment_bohr_magnetons": 78.28, "start_made_by": "relaxation in the learned potential PET-OMat", "start_angstrom": {"symbols": ["Ni", "Ni", "Ni", "Ni", "Ni", "Ni", "Ni", "Ni", "Ni", "Ni", "Ni", "Ni", "Ni", "Ni", "Ni", "Ni", "Ni", "Ni", "Ni", "Ni", "Ni", "Ni", "Ni", "Ni", "Ni", "Ni", "Ni", "Ni", "Ni", "Ni", "Ni", "Ni", "Ni", "Ni", "Y", "Ni", "Ni", "Ni", "Ni", "Ni", "Ni", "Ni", "Ni", "Ni", "Ni", "Ni", "Ni", "Ni", "Ni", "Ni", "Ni", "Ni", "Ni", "Ni", "Ni", "Ni", "Ni", "Ni", "Ni", "Ni", "Ni", "Ni", "Ni", "Ni", "Ni", "Ni", "Ni", "Ni", "Ni", "Ni", "Ni", "Ni", "Ni", "Ni", "Ni", "Ni", "Ni", "Ni", "Ni", "Ni", "Ni", "Ni", "Ni", "Ni", "Ni", "Ni", "Ni", "Ni", "Ni", "Ni", "Ni", "Ni", "Ni", "Ni", "Ni", "Ni", "Ni", "Ni", "Ni", "Ni"], "cell": [[7.378801, -2.4596, 0.0], [2.4596, 7.378801, 0.0], [0.0, 0.0, 17.910358]], "positions": [[7.391526, 2.437527, 14.526687], [2.452121, 2.515549, 14.526687], [2.481892, 4.888583, 14.451377], [4.921824, 2.476538, 14.2973], [7.361755, 0.064493, 14.451377], [8.612255, 3.698752, 16.191752], [3.704354, 3.697795, 16.186484], [6.139293, 1.255281, 16.186484], [1.231392, 1.254324, 16.191752], [8.611224, 1.246738, 16.226381], [7.381424, -2.442663, 0.00296], [7.367604, 0.009555, 0.01387], [7.372602, 2.481912, 0.016269], [2.471046, 2.471164, 0.016269], [2.476045, 4.943521, 0.01387], [1.212278, 1.235505, 1.754668], [8.611224, 1.246738, 1.69693], [8.631369, 3.717571, 1.754668], [3.705149, 3.692678, 1.757706], [6.138498, 1.260398, 1.757706], [2.398423, 2.476257, 3.416755], [2.471045, 4.878862, 3.426005], [7.381424, -2.442663, 3.638653], [7.372601, 0.074214, 3.426005], [7.445225, 2.476818, 3.416755], [3.699923, 6.157488, 12.86179], [6.143725, -1.204413, 12.86179], [6.569536, 2.610184, 12.384643], [8.611224, 1.246738, 12.616485], [3.274113, 2.342892, 12.384643], [6.832674, 0.843812, 10.757519], [1.551667, 2.195712, 10.659991], [8.29198, 2.757364, 10.659991], [3.010973, 4.109264, 10.757519], [7.381424, -2.442663, 10.873245], [8.611224, 1.246738, 8.880717], [3.198597, 2.261037, 8.920743], [2.736934, 5.621011, 8.889164], [7.106714, -0.667935, 8.889164], [6.64505, 2.692039, 8.920743], [2.943825, 3.928626, 7.145095], [4.921824, 2.476538, 7.217952], [6.899822, 1.02445, 7.145095], [1.471613, 2.004065, 7.162173], [8.372034, 2.949011, 7.162173], [7.104476, -0.771428, 5.503361], [6.599793, 2.765725, 5.485121], [8.611224, 1.246738, 5.280383], [3.243855, 2.187351, 5.485121], [2.739171, 5.724504, 5.503361], [2.509779, 0.036606, 14.451377], [7.333869, 4.91647, 14.451377], [4.882813, 0.006835, 14.526687], [7.381424, -2.442663, 14.495084], [4.960835, 4.94624, 14.526687], [3.700568, 1.259069, 16.186484], [6.144037, -1.213894, 16.191752], [3.699611, 6.16697, 16.191752], [6.143081, 3.694007, 16.186484], [3.692024, -1.212863, 16.226381], [4.921824, 2.476538, 0.018925], [4.91645, 4.927316, 0.016269], [2.45484, 0.030759, 0.01387], [7.388808, 4.922317, 0.01387], [4.927197, 0.02576, 0.016269], [6.137964, 3.693212, 1.757706], [3.692024, -1.212863, 1.69693], [3.705685, 1.259863, 1.757706], [6.162856, -1.233008, 1.754668], [3.680792, 6.186084, 1.754668], [7.324148, 4.927317, 3.426005], [4.922105, -0.046863, 3.416755], [4.921824, 2.476538, 3.630486], [4.921543, 4.999939, 3.416755], [2.5195, 0.025759, 3.426005], [5.05547, 0.828827, 12.384643], [4.788178, 4.124249, 12.384643], [1.240872, 1.254638, 12.86179], [3.692024, -1.212863, 12.616485], [8.602774, 3.698438, 12.86179], [4.640999, 5.846694, 10.659991], [6.55455, 4.387388, 10.757519], [3.289097, 0.565688, 10.757519], [5.20265, -0.893619, 10.659991], [4.921824, 2.476538, 10.617341], [3.692024, -1.212863, 8.880717], [8.066298, 4.661429, 8.889164], [5.137325, 0.753312, 8.920743], [4.706323, 4.199764, 8.920743], [1.777351, 0.291647, 8.889164], [5.394297, -0.973672, 7.162173], [7.381424, -2.442663, 7.259332], [4.449352, 5.926748, 7.162173], [6.373912, 4.454536, 7.145095], [3.469735, 0.49854, 7.145095], [4.632637, 4.154507, 5.485121], [1.673856, 0.293886, 5.503361], [3.692024, -1.212863, 5.280383], [8.16979, 4.659189, 5.503361], [5.211011, 0.798569, 5.485121]]}, "relaxed_by_dft_angstrom": {"symbols": ["Ni", "Ni", "Ni", "Ni", "Ni", "Ni", "Ni", "Ni", "Ni", "Ni", "Ni", "Ni", "Ni", "Ni", "Ni", "Ni", "Ni", "Ni", "Ni", "Ni", "Ni", "Ni", "Ni", "Ni", "Ni", "Ni", "Ni", "Ni", "Ni", "Ni", "Ni", "Ni", "Ni", "Ni", "Y", "Ni", "Ni", "Ni", "Ni", "Ni", "Ni", "Ni", "Ni", "Ni", "Ni", "Ni", "Ni", "Ni", "Ni", "Ni", "Ni", "Ni", "Ni", "Ni", "Ni", "Ni", "Ni", "Ni", "Ni", "Ni", "Ni", "Ni", "Ni", "Ni", "Ni", "Ni", "Ni", "Ni", "Ni", "Ni", "Ni", "Ni", "Ni", "Ni", "Ni", "Ni", "Ni", "Ni", "Ni", "Ni", "Ni", "Ni", "Ni", "Ni", "Ni", "Ni", "Ni", "Ni", "Ni", "Ni", "Ni", "Ni", "Ni", "Ni", "Ni", "Ni", "Ni", "Ni", "Ni", "Ni"], "cell": [[7.378801, -2.4596, 0.0], [2.4596, 7.378801, 0.0], [0.0, 0.0, 17.910358]], "positions": [[7.392856, 2.439968, 14.525236], [2.450792, 2.513108, 14.525236], [2.479326, 4.892023, 14.468915], [4.921824, 2.476538, 14.29196], [7.364322, 0.061053, 14.468915], [8.610207, 3.6979, 16.202287], [3.706913, 3.696512, 16.185441], [6.136734, 1.256564, 16.185441], [1.233441, 1.255176, 16.202287], [8.611224, 1.246738, 16.231716], [7.381424, -2.442663, 0.008079], [7.366343, 0.010278, 0.017652], [7.370249, 2.480699, 0.022253], [2.473399, 2.472376, 0.022253], [2.477304, 4.942798, 0.017652], [1.211918, 1.235277, 1.757651], [8.611224, 1.246738, 1.698827], [8.63173, 3.717798, 1.757651], [3.706105, 3.693143, 1.759891], [6.137542, 1.259932, 1.759891], [2.396537, 2.476611, 3.416906], [2.472288, 4.876713, 3.427322], [7.381424, -2.442663, 3.638695], [7.37136, 0.076363, 3.427322], [7.44711, 2.476464, 3.416906], [3.712814, 6.171127, 12.88101], [6.130834, -1.218052, 12.88101], [6.572087, 2.626361, 12.36978], [8.611224, 1.246738, 12.610113], [3.271561, 2.326715, 12.36978], [6.835749, 0.87425, 10.723211], [1.549236, 2.183624, 10.66352], [8.294411, 2.769452, 10.66352], [3.007899, 4.078825, 10.723211], [7.381424, -2.442663, 10.881961], [8.611224, 1.246738, 8.885892], [3.19528, 2.259331, 8.914206], [2.733165, 5.619642, 8.880833], [7.110483, -0.666566, 8.880833], [6.648367, 2.693745, 8.914206], [2.943809, 3.92646, 7.142326], [4.921824, 2.476538, 7.213942], [6.899838, 1.026616, 7.142326], [1.470754, 2.003251, 7.159973], [8.372893, 2.949825, 7.159973], [7.107382, -0.771876, 5.502742], [6.599591, 2.768287, 5.482921], [8.611224, 1.246738, 5.283057], [3.244056, 2.184788, 5.482921], [2.736266, 5.724952, 5.502742], [2.506339, 0.03404, 14.468915], [7.337309, 4.919036, 14.468915], [4.885254, 0.005506, 14.525236], [7.381424, -2.442663, 14.509309], [4.958394, 4.94757, 14.525236], [3.70185, 1.261627, 16.185441], [6.143186, -1.211845, 16.202287], [3.700462, 6.164921, 16.202287], [6.141798, 3.691449, 16.185441], [3.692024, -1.212863, 16.231716], [4.921824, 2.476538, 0.022776], [4.917662, 4.924963, 0.022253], [2.455564, 0.032018, 0.017652], [7.388083, 4.921057, 0.017652], [4.925985, 0.028113, 0.022253], [6.138429, 3.692256, 1.759891], [3.692024, -1.212863, 1.698827], [3.705218, 1.260819, 1.759891], [6.163084, -1.233368, 1.757651], [3.680563, 6.186444, 1.757651], [7.321999, 4.926074, 3.427322], [4.92175, -0.048749, 3.416906], [4.921824, 2.476538, 3.626476], [4.921897, 5.001824, 3.416906], [2.521649, 0.027002, 3.427322], [5.071647, 0.826275, 12.36978], [4.772001, 4.126801, 12.36978], [1.227234, 1.267528, 12.88101], [3.692024, -1.212863, 12.610113], [8.616413, 3.685548, 12.88101], [4.62891, 5.849125, 10.66352], [6.524111, 4.390463, 10.723211], [3.319536, 0.562613, 10.723211], [5.214738, -0.89605, 10.66352], [4.921824, 2.476538, 10.615797], [3.692024, -1.212863, 8.885892], [8.064928, 4.665197, 8.880833], [5.139031, 0.749994, 8.914206], [4.704617, 4.203082, 8.914206], [1.77872, 0.287879, 8.880833], [5.395111, -0.974531, 7.159973], [7.381424, -2.442663, 7.253254], [4.448537, 5.927607, 7.159973], [6.371746, 4.454552, 7.142326], [3.471902, 0.498524, 7.142326], [4.630074, 4.154306, 5.482921], [1.67341, 0.29098, 5.502742], [3.692024, -1.212863, 5.283057], [8.170238, 4.662096, 5.502742], [5.213573, 0.79877, 5.482921]]}}], "run_times": ["r²SCAN equation of state in the DFT code (1 atoms): 30 s on 16 vCPUs (AMD EPYC).", "vibrations with the learned potential PET-OMat (108 atoms): 71 s on 16 vCPUs (AMD EPYC).", "search for sites, and vibrations, with the learned potential PET-OMat, 4 runs (88 to 108 atoms): 96 to 286 s each on 16 vCPUs (AMD EPYC).", "r²SCAN relaxation, 4 runs (100 to 108 atoms): 260 to 1,228 s each on 16 vCPUs (AMD EPYC).", "search for the boundary's structure with the learned potential PET-OMat, 3 runs (88 to 100 atoms): 43 to 80 s each on 16 vCPUs (AMD EPYC, Intel Xeon).", "r²SCAN relaxation, 7 runs (88 to 100 atoms): 182 to 1,334 s each on 60 vCPUs (AMD EPYC, Intel Xeon)."]}